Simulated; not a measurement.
{"material": "Os in Ag at 450 K", "family": "solutes at the grain boundaries of a chip's metals", "design": {"metal": "Ag", "solute": "Os", "kelvin": 450}, "subject": "A solute's segregation to high-angle grain boundaries of a metal", "method": "The DFT code: r²SCAN with PAW at 420 eV and Gaussian smearing of 0.2 eV, extrapolated to none, with spin where the host is Ni, and a starting spin on solutes that may keep one. One solute lies in a cube of 108 atoms, or at one of three high-angle boundaries in a periodic bicrystal of 88 to 100. The learned potential PET-OMat (or PET-MAD, for O and F in Ni) picks up to four sites at each, and DFT relaxes them. The boundaries' widths, the harmonic vibrations and the thermal expansion come from such a potential. White and Coghlan's isotherm combines the sites. Each energy is corrected, from DFT's stress, for the strain that the cell would release if the grain could swell or the boundary widen. The boundary's stiffness is the potential's.", "check_against_measurements": {"summary": "Fourteen pairs, eleven in Cu or Ni and one each in Al, Pt and Nb, were compared with tracer diffusion, Auger spectra, microanalysis and boundary energies (among them Divinski and co-workers' on Ag, Bi, Ge and Ni in Cu), whose methods can differ by 0.3 eV, and by 0.9 for Fe in Cu. The change between two solutes, which was tested only in Cu and Ni, was 0.28 eV off, against 0.46 for predicting no change (in Cu alone, 0.27 against 0.34), with 17 of 18 large changes in the right direction, and our values were on average 0.2 eV too strong, and up to 0.5, or 0.7 for Co in Nb, a metal that isn't offered because one of our boundaries in it is unsound. The measured values were about 0.6 of ours, so the error grows with the strength, and none stronger than −1.1 eV was checked outside Fe. In Fe, which isn't offered, ten pairs did worse than predicting no change (0.55 against 0.35). Six more pairs, whose measurements are probably only bounds, came out 0.2 to 0.7 eV stronger than those, and nothing checks a solute in Ag, the deepest site or the added volume. The clean boundaries' energies, which the reports print, failed a check against hot metals (0.92 J/m² in Cu, against 0.63).", "properties": {"free energy of segregation to the boundaries": {"bar": "missed, with an error in a change of 0.28 eV on the fourteen pairs that we picked after seeing the measurements and before calculating, which is just at the bar and beats the 0.46 of predicting no change, and of 0.47 eV, with 12 of 18 large changes in the right direction, under the rules as first written, where predicting no change gives 0.39", "least_change_taken_as_resolved": "0.55 eV"}}, "failed": {"a clean boundary's energy": "an error in a change of 0.60 in the logarithm, against a bar of 0.30 and 0.50 for predicting no change"}}, "limits": "Three ordered boundaries stand for a polycrystal's. The sites fill independently, so solutes neither attract nor repel one another, beyond their own images 7 to 10 Å away. Whether the solute would dissolve or precipitate isn't tested. A site is set aside if the boundary rebuilds around it and stays so without the solute. In the small cell one grain can slide about 1 Å towards a solute. Such sites are kept, and their number is rough. A solute with no preference comes out near −0.05 eV, since the sites that are counted can make several monolayers. A solute with spin starts from one state in each cell, and no lower one is sought. In test cells of non-magnetic metals, of which only Cu's had a grain boundary, other starts lowered none by more than 0.13 eV, except Co in Au (0.7 eV).", "values": [{"property": "volume that one dissolved atom adds", "value": -4.208, "unit": "Å³"}, {"property": "free energy of segregation to the boundaries", "value": -0.042, "unit": "eV"}, {"property": "segregation energy at the deepest site that was calculated", "value": -0.073, "unit": "eV"}], "free_energy_of_segregation_eV_by_kelvin": {"400": -0.044, "500": -0.041, "600": -0.039, "700": -0.039, "800": -0.039, "900": -0.041}, "report": "Ag is fcc here, with a = 4.105 Å and a bulk modulus of 102 GPa.\nIn the grain, Os (in place of one Ag, 12 neighbours at 2.86 Å and the next at 4.12, +0.7 µB) changes the volume by -4.21 Å³, or -24% of one Ag atom's. The learned potential PET-OMat relaxed that cell, and r²SCAN's forces on it were too small to ask for a further step.\nThe energy to move one Os from the grain to each site, without vibrations, so that a negative one attracts it. The learned potential PET-OMat picked and first relaxed these sites, and r²SCAN in the DFT code relaxed them further wherever its forces asked for that. A site's number names a place in that clean boundary, and is the same for every solute in this metal. Its count can take in other sites that are nearly alike.\n  Σ5(210) tilt, clean 0.58 J/m² at 0 K:\n    -0.07 eV, counted as 10.6 sites/nm² (in place of one Ag, 0.0 Å from site 5, with like sites only 2.87 Å apart, 12 neighbours at 2.75–2.92 Å and the next at 4.08, +0.8 µB)\n    +0.04 eV, counted as 10.6 sites/nm² (in place of one Ag, 0.0 Å from site 4, 12 neighbours at 2.76–2.98 Å and the next at 4.02, +1.0 µB)\n    +0.17 eV, counted as 10.6 sites/nm² (in place of one Ag, 0.2 Å from site 2, 11 neighbours at 2.77–2.93 Å and the next at 3.98, +1.1 µB)\n    +0.23 eV, counted as 5.3 sites/nm² (interstitial, 11 neighbours at 2.60–3.25 Å and the next at 4.15)\n  Σ9(221) tilt, clean 0.45 J/m² at 0 K:\n    +0.02 eV, counted as 11.9 sites/nm² (in place of one Ag, 0.0 Å from site 8, with like sites only 2.90 Å apart, 12 neighbours at 2.81–2.89 Å and the next at 4.04, +1.0 µB)\n    +0.10 eV, counted as 4.0 sites/nm² (in place of one Ag, 0.0 Å from site 10, with like sites only 2.90 Å apart, 12 neighbours at 2.82–2.89 Å and the next at 4.09, +1.0 µB)\n    +0.17 eV, counted as 7.9 sites/nm² (in place of one Ag, 0.1 Å from site 4, with like sites only 2.90 Å apart, 11 neighbours at 2.82–2.88 Å and the next at 3.73, +0.9 µB)\n  Σ5(100) twist, clean 0.47 J/m² at 0 K:\n    -0.06 eV, counted as 23.7 sites/nm² (in place of one Ag, 0.0 Å from site 4, 12 neighbours at 2.83–2.88 Å and the next at 4.08, +0.6 µB)\n    +0.16 eV, counted as 19.0 sites/nm² (in place of one Ag, 0.1 Å from site 1, with like sites only 2.71 Å apart, 10 neighbours at 2.66–2.91 Å and the next at 3.84, +1.0 µB)\n    +0.25 eV, counted as 4.7 sites/nm² (in place of one Ag, 0.0 Å from site 2, 12 neighbours at 2.93–3.01 Å and the next at 4.09, +1.5 µB)\nTo the three boundaries together, at 450 K and a quarter of a monolayer, the free energy of segregation is -0.04 eV. It would be -0.06 without the vibrations and thermal expansion, which are the learned potential's, on the structures that it relaxed.", "cells": [{"cell": "clean grain", "dft_version": "0.2.0", "k_mesh": [6, 6, 6], "energy_eV": -821225.5032094361, "stress_GPa": [[0.0319, -0.0, 0.0], [-0.0, 0.0319, -0.0], [0.0, -0.0, 0.0319]], "total_site_moment_bohr_magnetons": 0.0, "start_made_by": "the ideal lattice", "start_angstrom": {"symbols": ["Ag", "Ag", "Ag", "Ag", "Ag", "Ag", "Ag", "Ag", "Ag", "Ag", "Ag", "Ag", "Ag", "Ag", "Ag", "Ag", "Ag", "Ag", "Ag", "Ag", "Ag", "Ag", "Ag", "Ag", "Ag", "Ag", "Ag", "Ag", "Ag", "Ag", "Ag", "Ag", "Ag", "Ag", "Ag", "Ag", "Ag", "Ag", "Ag", "Ag", "Ag", "Ag", "Ag", "Ag", "Ag", "Ag", "Ag", "Ag", "Ag", "Ag", "Ag", "Ag", "Ag", "Ag", "Ag", "Ag", "Ag", "Ag", "Ag", "Ag", "Ag", "Ag", "Ag", "Ag", "Ag", "Ag", "Ag", "Ag", "Ag", "Ag", "Ag", "Ag", "Ag", "Ag", "Ag", "Ag", "Ag", "Ag", "Ag", "Ag", "Ag", "Ag", "Ag", "Ag", "Ag", "Ag", "Ag", "Ag", "Ag", "Ag", "Ag", "Ag", "Ag", "Ag", "Ag", "Ag", "Ag", "Ag", "Ag", "Ag", "Ag", "Ag", "Ag", "Ag", "Ag", "Ag", "Ag", "Ag"], "cell": [[12.3144, 0.0, 0.0], [0.0, 12.3144, 0.0], [0.0, 0.0, 12.3144]], "positions": [[0.0, 0.0, 0.0], [0.0, 2.0524, 2.0524], [2.0524, 0.0, 2.0524], [2.0524, 2.0524, 0.0], [0.0, 0.0, 4.1048], [0.0, 2.0524, 6.1572], [2.0524, 0.0, 6.1572], [2.0524, 2.0524, 4.1048], [0.0, 0.0, 8.2096], [0.0, 2.0524, 10.262], [2.0524, 0.0, 10.262], [2.0524, 2.0524, 8.2096], [0.0, 4.1048, 0.0], [0.0, 6.1572, 2.0524], [2.0524, 4.1048, 2.0524], [2.0524, 6.1572, 0.0], [0.0, 4.1048, 4.1048], [0.0, 6.1572, 6.1572], [2.0524, 4.1048, 6.1572], [2.0524, 6.1572, 4.1048], [0.0, 4.1048, 8.2096], [0.0, 6.1572, 10.262], [2.0524, 4.1048, 10.262], [2.0524, 6.1572, 8.2096], [0.0, 8.2096, 0.0], [0.0, 10.262, 2.0524], [2.0524, 8.2096, 2.0524], [2.0524, 10.262, 0.0], [0.0, 8.2096, 4.1048], [0.0, 10.262, 6.1572], [2.0524, 8.2096, 6.1572], [2.0524, 10.262, 4.1048], [0.0, 8.2096, 8.2096], [0.0, 10.262, 10.262], [2.0524, 8.2096, 10.262], [2.0524, 10.262, 8.2096], [4.1048, 0.0, 0.0], [4.1048, 2.0524, 2.0524], [6.1572, 0.0, 2.0524], [6.1572, 2.0524, 0.0], [4.1048, 0.0, 4.1048], [4.1048, 2.0524, 6.1572], [6.1572, 0.0, 6.1572], [6.1572, 2.0524, 4.1048], [4.1048, 0.0, 8.2096], [4.1048, 2.0524, 10.262], [6.1572, 0.0, 10.262], [6.1572, 2.0524, 8.2096], [4.1048, 4.1048, 0.0], [4.1048, 6.1572, 2.0524], [6.1572, 4.1048, 2.0524], [6.1572, 6.1572, 0.0], [4.1048, 4.1048, 4.1048], [4.1048, 6.1572, 6.1572], [6.1572, 4.1048, 6.1572], [6.1572, 6.1572, 4.1048], [4.1048, 4.1048, 8.2096], [4.1048, 6.1572, 10.262], [6.1572, 4.1048, 10.262], [6.1572, 6.1572, 8.2096], [4.1048, 8.2096, 0.0], [4.1048, 10.262, 2.0524], [6.1572, 8.2096, 2.0524], [6.1572, 10.262, 0.0], [4.1048, 8.2096, 4.1048], [4.1048, 10.262, 6.1572], [6.1572, 8.2096, 6.1572], [6.1572, 10.262, 4.1048], [4.1048, 8.2096, 8.2096], [4.1048, 10.262, 10.262], [6.1572, 8.2096, 10.262], [6.1572, 10.262, 8.2096], [8.2096, 0.0, 0.0], [8.2096, 2.0524, 2.0524], [10.262, 0.0, 2.0524], [10.262, 2.0524, 0.0], [8.2096, 0.0, 4.1048], [8.2096, 2.0524, 6.1572], [10.262, 0.0, 6.1572], [10.262, 2.0524, 4.1048], [8.2096, 0.0, 8.2096], [8.2096, 2.0524, 10.262], [10.262, 0.0, 10.262], [10.262, 2.0524, 8.2096], [8.2096, 4.1048, 0.0], [8.2096, 6.1572, 2.0524], [10.262, 4.1048, 2.0524], [10.262, 6.1572, 0.0], [8.2096, 4.1048, 4.1048], [8.2096, 6.1572, 6.1572], [10.262, 4.1048, 6.1572], [10.262, 6.1572, 4.1048], [8.2096, 4.1048, 8.2096], [8.2096, 6.1572, 10.262], [10.262, 4.1048, 10.262], [10.262, 6.1572, 8.2096], [8.2096, 8.2096, 0.0], [8.2096, 10.262, 2.0524], [10.262, 8.2096, 2.0524], [10.262, 10.262, 0.0], [8.2096, 8.2096, 4.1048], [8.2096, 10.262, 6.1572], [10.262, 8.2096, 6.1572], [10.262, 10.262, 4.1048], [8.2096, 8.2096, 8.2096], [8.2096, 10.262, 10.262], [10.262, 8.2096, 10.262], [10.262, 10.262, 8.2096]]}, "relaxed_by_dft_angstrom": {"symbols": ["Ag", "Ag", "Ag", "Ag", "Ag", "Ag", "Ag", "Ag", "Ag", "Ag", "Ag", "Ag", "Ag", "Ag", "Ag", "Ag", "Ag", "Ag", "Ag", "Ag", "Ag", "Ag", "Ag", "Ag", "Ag", "Ag", "Ag", "Ag", "Ag", "Ag", "Ag", "Ag", "Ag", "Ag", "Ag", "Ag", "Ag", "Ag", "Ag", "Ag", "Ag", "Ag", "Ag", "Ag", "Ag", "Ag", "Ag", "Ag", "Ag", "Ag", "Ag", "Ag", "Ag", "Ag", "Ag", "Ag", "Ag", "Ag", "Ag", "Ag", "Ag", "Ag", "Ag", "Ag", "Ag", "Ag", "Ag", "Ag", "Ag", "Ag", "Ag", "Ag", "Ag", "Ag", "Ag", "Ag", "Ag", "Ag", "Ag", "Ag", "Ag", "Ag", "Ag", "Ag", "Ag", "Ag", "Ag", "Ag", "Ag", "Ag", "Ag", "Ag", "Ag", "Ag", "Ag", "Ag", "Ag", "Ag", "Ag", "Ag", "Ag", "Ag", "Ag", "Ag", "Ag", "Ag", "Ag", "Ag"], "cell": [[12.3144, 0.0, 0.0], [0.0, 12.3144, 0.0], [0.0, 0.0, 12.3144]], "positions": [[0.0, 0.0, 0.0], [0.0, 2.0524, 2.0524], [2.0524, 0.0, 2.0524], [2.0524, 2.0524, 0.0], [0.0, 0.0, 4.1048], [0.0, 2.0524, 6.1572], [2.0524, 0.0, 6.1572], [2.0524, 2.0524, 4.1048], [0.0, 0.0, 8.2096], [0.0, 2.0524, 10.262], [2.0524, 0.0, 10.262], [2.0524, 2.0524, 8.2096], [0.0, 4.1048, 0.0], [0.0, 6.1572, 2.0524], [2.0524, 4.1048, 2.0524], [2.0524, 6.1572, 0.0], [0.0, 4.1048, 4.1048], [0.0, 6.1572, 6.1572], [2.0524, 4.1048, 6.1572], [2.0524, 6.1572, 4.1048], [0.0, 4.1048, 8.2096], [0.0, 6.1572, 10.262], [2.0524, 4.1048, 10.262], [2.0524, 6.1572, 8.2096], [0.0, 8.2096, 0.0], [0.0, 10.262, 2.0524], [2.0524, 8.2096, 2.0524], [2.0524, 10.262, 0.0], [0.0, 8.2096, 4.1048], [0.0, 10.262, 6.1572], [2.0524, 8.2096, 6.1572], [2.0524, 10.262, 4.1048], [0.0, 8.2096, 8.2096], [0.0, 10.262, 10.262], [2.0524, 8.2096, 10.262], [2.0524, 10.262, 8.2096], [4.1048, 0.0, 0.0], [4.1048, 2.0524, 2.0524], [6.1572, 0.0, 2.0524], [6.1572, 2.0524, 0.0], [4.1048, 0.0, 4.1048], [4.1048, 2.0524, 6.1572], [6.1572, 0.0, 6.1572], [6.1572, 2.0524, 4.1048], [4.1048, 0.0, 8.2096], [4.1048, 2.0524, 10.262], [6.1572, 0.0, 10.262], [6.1572, 2.0524, 8.2096], [4.1048, 4.1048, 0.0], [4.1048, 6.1572, 2.0524], [6.1572, 4.1048, 2.0524], [6.1572, 6.1572, 0.0], [4.1048, 4.1048, 4.1048], [4.1048, 6.1572, 6.1572], [6.1572, 4.1048, 6.1572], [6.1572, 6.1572, 4.1048], [4.1048, 4.1048, 8.2096], [4.1048, 6.1572, 10.262], [6.1572, 4.1048, 10.262], [6.1572, 6.1572, 8.2096], [4.1048, 8.2096, 0.0], [4.1048, 10.262, 2.0524], [6.1572, 8.2096, 2.0524], [6.1572, 10.262, 0.0], [4.1048, 8.2096, 4.1048], [4.1048, 10.262, 6.1572], [6.1572, 8.2096, 6.1572], [6.1572, 10.262, 4.1048], [4.1048, 8.2096, 8.2096], [4.1048, 10.262, 10.262], [6.1572, 8.2096, 10.262], [6.1572, 10.262, 8.2096], [8.2096, 0.0, 0.0], [8.2096, 2.0524, 2.0524], [10.262, 0.0, 2.0524], [10.262, 2.0524, 0.0], [8.2096, 0.0, 4.1048], [8.2096, 2.0524, 6.1572], [10.262, 0.0, 6.1572], [10.262, 2.0524, 4.1048], [8.2096, 0.0, 8.2096], [8.2096, 2.0524, 10.262], [10.262, 0.0, 10.262], [10.262, 2.0524, 8.2096], [8.2096, 4.1048, 0.0], [8.2096, 6.1572, 2.0524], [10.262, 4.1048, 2.0524], [10.262, 6.1572, 0.0], [8.2096, 4.1048, 4.1048], [8.2096, 6.1572, 6.1572], [10.262, 4.1048, 6.1572], [10.262, 6.1572, 4.1048], [8.2096, 4.1048, 8.2096], [8.2096, 6.1572, 10.262], [10.262, 4.1048, 10.262], [10.262, 6.1572, 8.2096], [8.2096, 8.2096, 0.0], [8.2096, 10.262, 2.0524], [10.262, 8.2096, 2.0524], [10.262, 10.262, 0.0], [8.2096, 8.2096, 4.1048], [8.2096, 10.262, 6.1572], [10.262, 8.2096, 6.1572], [10.262, 10.262, 4.1048], [8.2096, 8.2096, 8.2096], [8.2096, 10.262, 10.262], [10.262, 8.2096, 10.262], [10.262, 10.262, 8.2096]]}}, {"cell": "grain with one Os", "site": "in place of one Ag, 12 neighbours at 2.86 Å and the next at 4.12, +0.7 µB", "energy_from_the_grain_eV": 0.0, "dft_version": "0.2.0", "k_mesh": [6, 6, 6], "energy_eV": -825016.1758278576, "stress_GPa": [[0.2622, -0.0, -0.0], [-0.0, 0.2622, -0.0], [-0.0, -0.0, 0.2622]], "total_site_moment_bohr_magnetons": 0.68, "start_made_by": "relaxation in the learned potential PET-OMat", "start_angstrom": {"symbols": ["Os", "Ag", "Ag", "Ag", "Ag", "Ag", "Ag", "Ag", "Ag", "Ag", "Ag", "Ag", "Ag", "Ag", "Ag", "Ag", "Ag", "Ag", "Ag", "Ag", "Ag", "Ag", "Ag", "Ag", "Ag", "Ag", "Ag", "Ag", "Ag", "Ag", "Ag", "Ag", "Ag", "Ag", "Ag", "Ag", "Ag", "Ag", "Ag", "Ag", "Ag", "Ag", "Ag", "Ag", "Ag", "Ag", "Ag", "Ag", "Ag", "Ag", "Ag", "Ag", "Ag", "Ag", "Ag", "Ag", "Ag", "Ag", "Ag", "Ag", "Ag", "Ag", "Ag", "Ag", "Ag", "Ag", "Ag", "Ag", "Ag", "Ag", "Ag", "Ag", "Ag", "Ag", "Ag", "Ag", "Ag", "Ag", "Ag", "Ag", "Ag", "Ag", "Ag", "Ag", "Ag", "Ag", "Ag", "Ag", "Ag", "Ag", "Ag", "Ag", "Ag", "Ag", "Ag", "Ag", "Ag", "Ag", "Ag", "Ag", "Ag", "Ag", "Ag", "Ag", "Ag", "Ag", "Ag", "Ag"], "cell": [[12.3144, 0.0, 0.0], [0.0, 12.3144, 0.0], [0.0, 0.0, 12.3144]], "positions": [[0.001142, 0.002503, 0.005775], [0.001142, 2.024205, 2.027477], [2.022844, 0.002503, 2.027477], [2.022844, 2.024205, 0.005775], [0.001142, 0.002503, 4.123094], [0.001142, 2.056838, 6.162975], [2.055476, 0.002503, 6.162975], [2.049811, 2.051173, 4.106802], [0.001142, 0.002503, 8.202857], [0.001142, 2.024205, 10.298473], [2.022844, 0.002503, 10.298473], [2.049811, 2.051173, 8.219148], [0.001142, 4.119822, 0.005775], [0.001142, 6.159703, 2.06011], [2.049811, 4.10353, 2.054445], [2.055476, 6.159703, 0.005775], [0.001142, 4.094253, 4.097525], [0.001142, 6.159703, 6.162975], [2.050194, 4.10612, 6.162975], [2.050194, 6.159703, 4.109392], [0.001142, 4.094253, 8.228426], [0.001142, 6.159703, 10.265841], [2.049811, 4.10353, 10.271506], [2.050194, 6.159703, 8.216558], [0.001142, 8.199585, 0.005775], [0.001142, 10.295201, 2.027477], [2.049811, 8.215876, 2.054445], [2.022844, 10.295201, 0.005775], [0.001142, 8.225154, 4.097525], [0.001142, 10.262569, 6.162975], [2.050194, 8.213286, 6.162975], [2.049811, 10.268234, 4.106802], [0.001142, 8.225154, 8.228426], [0.001142, 10.295201, 10.298473], [2.049811, 8.215876, 10.271506], [2.049811, 10.268234, 8.219148], [4.11846, 0.002503, 0.005775], [4.102169, 2.051173, 2.054445], [6.158342, 0.002503, 2.06011], [6.158342, 2.056838, 0.005775], [4.092891, 0.002503, 4.097525], [4.104758, 2.051556, 6.162975], [6.158342, 0.002503, 6.162975], [6.158342, 2.051556, 4.109392], [4.092891, 0.002503, 8.228426], [4.102169, 2.051173, 10.271506], [6.158342, 0.002503, 10.265841], [6.158342, 2.051556, 8.216558], [4.092891, 4.094253, 0.005775], [4.104758, 6.159703, 2.054828], [6.158342, 4.10612, 2.054828], [6.158342, 6.159703, 0.005775], [4.103967, 4.105329, 4.108601], [4.104074, 6.159703, 6.162975], [6.158342, 4.105435, 6.162975], [6.158342, 6.159703, 4.108707], [4.103967, 4.105329, 8.21735], [4.104758, 6.159703, 10.271122], [6.158342, 4.10612, 10.271122], [6.158342, 6.159703, 8.217243], [4.092891, 8.225154, 0.005775], [4.102169, 10.268234, 2.054445], [6.158342, 8.213286, 2.054828], [6.158342, 10.262569, 0.005775], [4.103967, 8.214078, 4.108601], [4.104758, 10.26785, 6.162975], [6.158342, 8.213971, 6.162975], [6.158342, 10.26785, 4.109392], [4.103967, 8.214078, 8.21735], [4.102169, 10.268234, 10.271506], [6.158342, 8.213286, 10.271122], [6.158342, 10.26785, 8.216558], [8.198223, 0.002503, 0.005775], [8.214514, 2.051173, 2.054445], [10.293839, 0.002503, 2.027477], [10.293839, 2.024205, 0.005775], [8.223792, 0.002503, 4.097525], [8.211925, 2.051556, 6.162975], [10.261207, 0.002503, 6.162975], [10.266872, 2.051173, 4.106802], [8.223792, 0.002503, 8.228426], [8.214514, 2.051173, 10.271506], [10.293839, 0.002503, 10.298473], [10.266872, 2.051173, 8.219148], [8.223792, 4.094253, 0.005775], [8.211925, 6.159703, 2.054828], [10.266872, 4.10353, 2.054445], [10.261207, 6.159703, 0.005775], [8.212716, 4.105329, 4.108601], [8.212609, 6.159703, 6.162975], [10.266489, 4.10612, 6.162975], [10.266489, 6.159703, 4.109392], [8.212716, 4.105329, 8.21735], [8.211925, 6.159703, 10.271122], [10.266872, 4.10353, 10.271506], [10.266489, 6.159703, 8.216558], [8.223792, 8.225154, 0.005775], [8.214514, 10.268234, 2.054445], [10.266872, 8.215876, 2.054445], [10.293839, 10.295201, 0.005775], [8.212716, 8.214078, 4.108601], [8.211925, 10.26785, 6.162975], [10.266489, 8.213286, 6.162975], [10.266872, 10.268234, 4.106802], [8.212716, 8.214078, 8.21735], [8.214514, 10.268234, 10.271506], [10.266872, 8.215876, 10.271506], [10.266872, 10.268234, 8.219148]]}, "relaxed_by_dft_angstrom": {"symbols": ["Os", "Ag", "Ag", "Ag", "Ag", "Ag", "Ag", "Ag", "Ag", "Ag", "Ag", "Ag", "Ag", "Ag", "Ag", "Ag", "Ag", "Ag", "Ag", "Ag", "Ag", "Ag", "Ag", "Ag", "Ag", "Ag", "Ag", "Ag", "Ag", "Ag", "Ag", "Ag", "Ag", "Ag", "Ag", "Ag", "Ag", "Ag", "Ag", "Ag", "Ag", "Ag", "Ag", "Ag", "Ag", "Ag", "Ag", "Ag", "Ag", "Ag", "Ag", "Ag", "Ag", "Ag", "Ag", "Ag", "Ag", "Ag", "Ag", "Ag", "Ag", "Ag", "Ag", "Ag", "Ag", "Ag", "Ag", "Ag", "Ag", "Ag", "Ag", "Ag", "Ag", "Ag", "Ag", "Ag", "Ag", "Ag", "Ag", "Ag", "Ag", "Ag", "Ag", "Ag", "Ag", "Ag", "Ag", "Ag", "Ag", "Ag", "Ag", "Ag", "Ag", "Ag", "Ag", "Ag", "Ag", "Ag", "Ag", "Ag", "Ag", "Ag", "Ag", "Ag", "Ag", "Ag", "Ag", "Ag"], "cell": [[12.3144, 0.0, 0.0], [0.0, 12.3144, 0.0], [0.0, 0.0, 12.3144]], "positions": [[0.001142, 0.002503, 0.005775], [0.001142, 2.024205, 2.027477], [2.022844, 0.002503, 2.027477], [2.022844, 2.024205, 0.005775], [0.001142, 0.002503, 4.123094], [0.001142, 2.056838, 6.162975], [2.055476, 0.002503, 6.162975], [2.049811, 2.051173, 4.106802], [0.001142, 0.002503, 8.202857], [0.001142, 2.024205, 10.298473], [2.022844, 0.002503, 10.298473], [2.049811, 2.051173, 8.219148], [0.001142, 4.119822, 0.005775], [0.001142, 6.159703, 2.06011], [2.049811, 4.10353, 2.054445], [2.055476, 6.159703, 0.005775], [0.001142, 4.094253, 4.097525], [0.001142, 6.159703, 6.162975], [2.050195, 4.10612, 6.162975], [2.050195, 6.159703, 4.109392], [0.001142, 4.094253, 8.228426], [0.001142, 6.159703, 10.265841], [2.049811, 4.10353, 10.271506], [2.050195, 6.159703, 8.216558], [0.001142, 8.199585, 0.005775], [0.001142, 10.295201, 2.027477], [2.049811, 8.215876, 2.054445], [2.022844, 10.295201, 0.005775], [0.001142, 8.225154, 4.097525], [0.001142, 10.262569, 6.162975], [2.050195, 8.213286, 6.162975], [2.049811, 10.268234, 4.106802], [0.001142, 8.225154, 8.228426], [0.001142, 10.295201, 10.298473], [2.049811, 8.215876, 10.271506], [2.049811, 10.268234, 8.219148], [4.11846, 0.002503, 0.005775], [4.102169, 2.051173, 2.054445], [6.158342, 0.002503, 2.06011], [6.158342, 2.056838, 0.005775], [4.092891, 0.002503, 4.097525], [4.104758, 2.051556, 6.162975], [6.158342, 0.002503, 6.162975], [6.158342, 2.051556, 4.109392], [4.092891, 0.002503, 8.228426], [4.102169, 2.051173, 10.271506], [6.158342, 0.002503, 10.265841], [6.158342, 2.051556, 8.216558], [4.092891, 4.094253, 0.005775], [4.104758, 6.159703, 2.054828], [6.158342, 4.10612, 2.054828], [6.158342, 6.159703, 0.005775], [4.103967, 4.105329, 4.108601], [4.104074, 6.159703, 6.162975], [6.158342, 4.105435, 6.162975], [6.158342, 6.159703, 4.108707], [4.103967, 4.105329, 8.21735], [4.104758, 6.159703, 10.271122], [6.158342, 4.10612, 10.271122], [6.158342, 6.159703, 8.217243], [4.092891, 8.225154, 0.005775], [4.102169, 10.268234, 2.054445], [6.158342, 8.213286, 2.054828], [6.158342, 10.262569, 0.005775], [4.103967, 8.214078, 4.108601], [4.104758, 10.26785, 6.162975], [6.158342, 8.213971, 6.162975], [6.158342, 10.26785, 4.109392], [4.103967, 8.214078, 8.21735], [4.102169, 10.268234, 10.271506], [6.158342, 8.213286, 10.271122], [6.158342, 10.26785, 8.216558], [8.198223, 0.002503, 0.005775], [8.214514, 2.051173, 2.054445], [10.29384, 0.002503, 2.027477], [10.29384, 2.024205, 0.005775], [8.223792, 0.002503, 4.097525], [8.211925, 2.051556, 6.162975], [10.261207, 0.002503, 6.162975], [10.266872, 2.051173, 4.106802], [8.223792, 0.002503, 8.228426], [8.214514, 2.051173, 10.271506], [10.29384, 0.002503, 10.298473], [10.266872, 2.051173, 8.219148], [8.223792, 4.094253, 0.005775], [8.211925, 6.159703, 2.054828], [10.266872, 4.10353, 2.054445], [10.261207, 6.159703, 0.005775], [8.212716, 4.105329, 4.108601], [8.212609, 6.159703, 6.162975], [10.266489, 4.10612, 6.162975], [10.266489, 6.159703, 4.109392], [8.212716, 4.105329, 8.21735], [8.211925, 6.159703, 10.271122], [10.266872, 4.10353, 10.271506], [10.266489, 6.159703, 8.216558], [8.223792, 8.225154, 0.005775], [8.214514, 10.268234, 2.054445], [10.266872, 8.215876, 2.054445], [10.29384, 10.295201, 0.005775], [8.212716, 8.214078, 4.108601], [8.211925, 10.26785, 6.162975], [10.266489, 8.213286, 6.162975], [10.266872, 10.268234, 4.106802], [8.212716, 8.214078, 8.21735], [8.214514, 10.268234, 10.271506], [10.266872, 8.215876, 10.271506], [10.266872, 10.268234, 8.219148]]}}, {"cell": "clean Σ5(210) tilt boundary", "dft_version": "0.2.0", "k_mesh": [4, 4, 2], "energy_eV": -669141.2362920506, "stress_GPa": [[1.3057, 0.0132, -0.051], [0.0132, 1.2014, -0.0034], [-0.051, -0.0034, -0.1308]], "total_site_moment_bohr_magnetons": 0.0, "start_made_by": "relaxation in the learned potential PET-OMat", "start_angstrom": {"symbols": ["Ag", "Ag", "Ag", "Ag", "Ag", "Ag", "Ag", "Ag", "Ag", "Ag", "Ag", "Ag", "Ag", "Ag", "Ag", "Ag", "Ag", "Ag", "Ag", "Ag", "Ag", "Ag", "Ag", "Ag", "Ag", "Ag", "Ag", "Ag", "Ag", "Ag", "Ag", "Ag", "Ag", "Ag", "Ag", "Ag", "Ag", "Ag", "Ag", "Ag", "Ag", "Ag", "Ag", "Ag", "Ag", "Ag", "Ag", "Ag", "Ag", "Ag", "Ag", "Ag", "Ag", "Ag", "Ag", "Ag", "Ag", "Ag", "Ag", "Ag", "Ag", "Ag", "Ag", "Ag", "Ag", "Ag", "Ag", "Ag", "Ag", "Ag", "Ag", "Ag", "Ag", "Ag", "Ag", "Ag", "Ag", "Ag", "Ag", "Ag", "Ag", "Ag", "Ag", "Ag", "Ag", "Ag", "Ag", "Ag"], "cell": [[8.2096, 0.0, 0.0], [0.0, 9.178612, 0.0], [-2.086607, -0.99435, 21.018016]], "positions": [[4.089024, 8.256293, 16.627989], [6.142003, 0.903099, 17.234686], [4.088238, 2.681106, 18.264628], [4.086568, -0.025591, 19.234458], [6.138613, 1.785437, 20.091038], [6.138216, -0.969937, 21.029287], [2.067226, 1.858345, 0.949521], [4.119271, 3.669373, 1.806101], [4.117601, 0.962676, 2.775931], [2.063837, 2.740683, 3.805873], [2.064415, -0.023205, 4.41257], [4.09485, 1.889257, 15.314004], [6.152598, 3.696164, 14.006377], [2.047159, 0.931087, 13.394127], [4.10083, 2.707846, 12.372194], [4.102263, 0.012988, 11.399989], [2.05052, 1.821891, 10.520279], [4.103576, 3.630794, 9.64057], [4.10501, 0.935936, 8.668365], [6.158681, 2.712695, 7.646432], [2.053241, -0.052382, 7.034182], [4.11099, 1.754525, 5.726555], [6.141424, 3.666987, 16.627989], [-0.015197, 5.492405, 17.234686], [6.140638, 7.270412, 18.264628], [6.138968, 4.563715, 19.234458], [-0.018587, 6.374743, 20.091038], [-0.018984, 3.619369, 21.029287], [4.119626, 6.447651, 0.949521], [6.171671, 8.258678, 1.806101], [6.170001, 5.551982, 2.775931], [4.116237, 7.329989, 3.805873], [4.116815, 4.566101, 4.41257], [6.14725, 6.478562, 15.314004], [-0.004602, 8.28547, 14.006377], [4.099559, 5.520393, 13.394127], [6.15323, 7.297152, 12.372194], [6.154663, 4.602294, 11.399989], [4.10292, 6.411197, 10.520279], [6.155976, 8.2201, 9.64057], [6.15741, 5.525242, 8.668365], [0.001481, 7.302001, 7.646432], [4.105641, 4.536924, 7.034182], [6.16339, 6.343831, 5.726555], [-0.015776, 8.256293, 16.627989], [2.037203, 0.903099, 17.234686], [-0.016562, 2.681106, 18.264628], [-0.018232, -0.025591, 19.234458], [2.033813, 1.785437, 20.091038], [2.033416, -0.969937, 21.029287], [6.172026, 1.858345, 0.949521], [0.014471, 3.669373, 1.806101], [0.012801, 0.962676, 2.775931], [6.168637, 2.740683, 3.805873], [6.169215, -0.023205, 4.41257], [-0.00995, 1.889257, 15.314004], [2.047798, 3.696164, 14.006377], [6.151959, 0.931087, 13.394127], [-0.00397, 2.707846, 12.372194], [-0.002537, 0.012988, 11.399989], [6.15532, 1.821891, 10.520279], [-0.001224, 3.630794, 9.64057], [0.00021, 0.935936, 8.668365], [2.053881, 2.712695, 7.646432], [6.158041, -0.052382, 7.034182], [0.00619, 1.754525, 5.726555], [2.036624, 3.666987, 16.627989], [4.089603, 5.492405, 17.234686], [2.035838, 7.270412, 18.264628], [2.034168, 4.563715, 19.234458], [4.086213, 6.374743, 20.091038], [4.085816, 3.619369, 21.029287], [0.014826, 6.447651, 0.949521], [2.066871, 8.258678, 1.806101], [2.065201, 5.551982, 2.775931], [0.011437, 7.329989, 3.805873], [0.012015, 4.566101, 4.41257], [2.04245, 6.478562, 15.314004], [4.100198, 8.28547, 14.006377], [-0.005241, 5.520393, 13.394127], [2.04843, 7.297152, 12.372194], [2.049863, 4.602294, 11.399989], [-0.00188, 6.411197, 10.520279], [2.051176, 8.2201, 9.64057], [2.05261, 5.525242, 8.668365], [4.106281, 7.302001, 7.646432], [0.000841, 4.536924, 7.034182], [2.05859, 6.343831, 5.726555]]}, "relaxed_by_dft_angstrom": {"symbols": ["Ag", "Ag", "Ag", "Ag", "Ag", "Ag", "Ag", "Ag", "Ag", "Ag", "Ag", "Ag", "Ag", "Ag", "Ag", "Ag", "Ag", "Ag", "Ag", "Ag", "Ag", "Ag", "Ag", "Ag", "Ag", "Ag", "Ag", "Ag", "Ag", "Ag", "Ag", "Ag", "Ag", "Ag", "Ag", "Ag", "Ag", "Ag", "Ag", "Ag", "Ag", "Ag", "Ag", "Ag", "Ag", "Ag", "Ag", "Ag", "Ag", "Ag", "Ag", "Ag", "Ag", "Ag", "Ag", "Ag", "Ag", "Ag", "Ag", "Ag", "Ag", "Ag", "Ag", "Ag", "Ag", "Ag", "Ag", "Ag", "Ag", "Ag", "Ag", "Ag", "Ag", "Ag", "Ag", "Ag", "Ag", "Ag", "Ag", "Ag", "Ag", "Ag", "Ag", "Ag", "Ag", "Ag", "Ag", "Ag"], "cell": [[8.2096, 0.0, 0.0], [0.0, 9.178612, 0.0], [-2.086607, -0.99435, 21.018016]], "positions": [[4.089024, 8.256293, 16.627989], [6.142003, 0.903099, 17.234686], [4.088238, 2.681106, 18.264628], [4.086568, -0.025591, 19.234458], [6.138613, 1.785437, 20.091038], [6.138216, -0.969937, 21.029287], [2.067226, 1.858345, 0.949521], [4.119271, 3.669373, 1.806101], [4.117601, 0.962676, 2.775931], [2.063837, 2.740683, 3.805873], [2.064415, -0.023205, 4.41257], [4.09485, 1.889257, 15.314004], [6.152598, 3.696164, 14.006377], [2.047159, 0.931087, 13.394127], [4.10083, 2.707846, 12.372194], [4.102263, 0.012988, 11.399989], [2.05052, 1.821891, 10.520279], [4.103576, 3.630794, 9.64057], [4.10501, 0.935936, 8.668365], [6.158681, 2.712695, 7.646432], [2.053241, -0.052382, 7.034182], [4.11099, 1.754525, 5.726555], [6.141424, 3.666987, 16.627989], [-0.015197, 5.492405, 17.234686], [6.140638, 7.270412, 18.264628], [6.138968, 4.563715, 19.234458], [-0.018587, 6.374743, 20.091038], [-0.018984, 3.619369, 21.029287], [4.119626, 6.447651, 0.949521], [6.171671, 8.258679, 1.806101], [6.170001, 5.551982, 2.775931], [4.116237, 7.329989, 3.805873], [4.116815, 4.566101, 4.41257], [6.14725, 6.478563, 15.314004], [-0.004602, 8.28547, 14.006377], [4.099559, 5.520393, 13.394127], [6.15323, 7.297152, 12.372194], [6.154663, 4.602294, 11.399989], [4.10292, 6.411197, 10.520279], [6.155976, 8.2201, 9.64057], [6.15741, 5.525242, 8.668365], [0.001481, 7.302001, 7.646432], [4.105641, 4.536924, 7.034182], [6.16339, 6.343831, 5.726555], [-0.015776, 8.256293, 16.627989], [2.037203, 0.903099, 17.234686], [-0.016562, 2.681106, 18.264628], [-0.018232, -0.025591, 19.234458], [2.033813, 1.785437, 20.091038], [2.033416, -0.969937, 21.029287], [6.172026, 1.858345, 0.949521], [0.014471, 3.669373, 1.806101], [0.012801, 0.962676, 2.775931], [6.168637, 2.740683, 3.805873], [6.169215, -0.023205, 4.41257], [-0.00995, 1.889257, 15.314004], [2.047798, 3.696164, 14.006377], [6.151959, 0.931087, 13.394127], [-0.00397, 2.707846, 12.372194], [-0.002537, 0.012988, 11.399989], [6.15532, 1.821891, 10.520279], [-0.001224, 3.630794, 9.64057], [0.00021, 0.935936, 8.668365], [2.053881, 2.712695, 7.646432], [6.158041, -0.052382, 7.034182], [0.00619, 1.754525, 5.726555], [2.036624, 3.666987, 16.627989], [4.089603, 5.492405, 17.234686], [2.035838, 7.270412, 18.264628], [2.034168, 4.563715, 19.234458], [4.086213, 6.374743, 20.091038], [4.085816, 3.619369, 21.029287], [0.014826, 6.447651, 0.949521], [2.066871, 8.258679, 1.806101], [2.065201, 5.551982, 2.775931], [0.011437, 7.329989, 3.805873], [0.012015, 4.566101, 4.41257], [2.04245, 6.478563, 15.314004], [4.100198, 8.28547, 14.006377], [-0.005241, 5.520393, 13.394127], [2.04843, 7.297152, 12.372194], [2.049863, 4.602294, 11.399989], [-0.00188, 6.411197, 10.520279], [2.051176, 8.2201, 9.64057], [2.05261, 5.525242, 8.668365], [4.106281, 7.302001, 7.646432], [0.000841, 4.536924, 7.034182], [2.05859, 6.343831, 5.726555]]}}, {"cell": "Σ5(210) tilt boundary with one Os", "site": "in place of one Ag, 0.0 Å from site 5, with like sites only 2.87 Å apart, 12 neighbours at 2.75–2.92 Å and the next at 4.08, +0.8 µB", "energy_from_the_grain_eV": -0.073, "dft_version": "0.2.0", "k_mesh": [4, 4, 2], "energy_eV": -672931.9803537611, "stress_GPa": [[1.5404, 0.0058, -0.0534], [0.0058, 1.4995, 0.0036], [-0.0534, 0.0036, 0.1858]], "total_site_moment_bohr_magnetons": 0.79, "start_made_by": "relaxation in the learned potential PET-OMat", "start_angstrom": {"symbols": ["Ag", "Ag", "Ag", "Ag", "Ag", "Ag", "Ag", "Ag", "Ag", "Ag", "Ag", "Ag", "Ag", "Ag", "Ag", "Ag", "Ag", "Os", "Ag", "Ag", "Ag", "Ag", "Ag", "Ag", "Ag", "Ag", "Ag", "Ag", "Ag", "Ag", "Ag", "Ag", "Ag", "Ag", "Ag", "Ag", "Ag", "Ag", "Ag", "Ag", "Ag", "Ag", "Ag", "Ag", "Ag", "Ag", "Ag", "Ag", "Ag", "Ag", "Ag", "Ag", "Ag", "Ag", "Ag", "Ag", "Ag", "Ag", "Ag", "Ag", "Ag", "Ag", "Ag", "Ag", "Ag", "Ag", "Ag", "Ag", "Ag", "Ag", "Ag", "Ag", "Ag", "Ag", "Ag", "Ag", "Ag", "Ag", "Ag", "Ag", "Ag", "Ag", "Ag", "Ag", "Ag", "Ag", "Ag", "Ag"], "cell": [[8.2096, 0.0, 0.0], [0.0, 9.178612, 0.0], [-2.086607, -0.99435, 21.018016]], "positions": [[4.08689, 8.256901, 16.634576], [6.13959, 0.906961, 17.239112], [4.087401, 2.687044, 18.266047], [4.087194, -0.016158, 19.239245], [6.138774, 1.797017, 20.099637], [6.137653, -0.958738, 21.036225], [2.065792, 1.87117, 0.955565], [4.117907, 3.682967, 1.813764], [4.116977, 0.977322, 2.789856], [2.063608, 2.759996, 3.818458], [2.057413, -1.3e-05, 4.42774], [4.096422, 1.884782, 15.290282], [6.160811, 3.679855, 13.998345], [2.053705, 0.910637, 13.388814], [4.103208, 2.702514, 12.335752], [4.103927, -0.034674, 11.403714], [2.087457, 1.835649, 10.511648], [4.104413, 3.640627, 9.637886], [4.104755, 0.966807, 8.689542], [6.120941, 2.735224, 7.726249], [2.043675, -0.034535, 7.048847], [4.111107, 1.765874, 5.725307], [6.136371, 3.669612, 16.621965], [-0.016728, 5.49483, 17.247626], [6.142336, 7.277219, 18.265588], [6.137739, 4.570891, 19.233553], [-0.01816, 6.385734, 20.099458], [-0.019648, 3.631242, 21.034463], [4.11917, 6.459981, 0.957834], [6.169034, 8.273642, 1.817735], [6.172663, 5.567862, 2.785317], [4.115897, 7.35105, 3.824711], [4.116518, 4.598331, 4.421571], [6.160916, 6.458426, 15.305393], [-0.002501, 8.258383, 13.989849], [4.101754, 5.50404, 13.417345], [6.146841, 7.273897, 12.368618], [6.112396, 4.564952, 11.379934], [4.104294, 6.364375, 10.505963], [6.152214, 8.21224, 9.643088], [6.1289, 5.49036, 8.689887], [0.000652, 7.284668, 7.695367], [4.104609, 4.542338, 7.048775], [6.166288, 6.366912, 5.744015], [-0.016891, 8.25774, 16.617485], [2.036227, 0.907302, 17.236724], [-0.017917, 2.687607, 18.263264], [-0.019626, -0.01813, 19.232605], [2.032682, 1.795219, 20.094556], [2.032422, -0.95674, 21.037655], [6.171107, 1.871181, 0.958371], [0.014166, 3.685914, 1.820848], [0.012543, 0.981696, 2.787387], [6.167918, 2.760164, 3.819021], [6.17529, -0.000425, 4.427129], [-0.009921, 1.87768, 15.30873], [2.044977, 3.67964, 13.998862], [6.149375, 0.910596, 13.388442], [-0.001798, 2.681796, 12.369489], [-0.001423, 0.015746, 11.388391], [6.120107, 1.836551, 10.511961], [0.000325, 3.626604, 9.663225], [6.5e-05, 0.945236, 8.68369], [2.089934, 2.734904, 7.724603], [6.165999, -0.03343, 7.048861], [0.005787, 1.800639, 5.782201], [2.037423, 3.669407, 16.622665], [4.087041, 5.497749, 17.237721], [2.031875, 7.278526, 18.267832], [2.034322, 4.571273, 19.233806], [4.085268, 6.385881, 20.095291], [4.084644, 3.631169, 21.035835], [0.013684, 6.460357, 0.952082], [2.06746, 8.27402, 1.818706], [2.062733, 5.56821, 2.785061], [0.011321, 7.3476, 3.805939], [0.011755, 4.586936, 4.431826], [2.028918, 6.457067, 15.305132], [4.101866, 8.265591, 14.014255], [-0.003098, 5.490816, 13.328069], [2.05856, 7.27459, 12.368045], [2.095301, 4.56587, 11.379669], [-0.000831, 6.395424, 10.524667], [2.056239, 8.211436, 9.642882], [2.080678, 5.491148, 8.688963], [4.105645, 7.332643, 7.65402], [-0.000329, 4.533887, 7.056002], [2.055256, 6.36597, 5.743217]]}, "relaxed_by_dft_angstrom": {"symbols": ["Ag", "Ag", "Ag", "Ag", "Ag", "Ag", "Ag", "Ag", "Ag", "Ag", "Ag", "Ag", "Ag", "Ag", "Ag", "Ag", "Ag", "Os", "Ag", "Ag", "Ag", "Ag", "Ag", "Ag", "Ag", "Ag", "Ag", "Ag", "Ag", "Ag", "Ag", "Ag", "Ag", "Ag", "Ag", "Ag", "Ag", "Ag", "Ag", "Ag", "Ag", "Ag", "Ag", "Ag", "Ag", "Ag", "Ag", "Ag", "Ag", "Ag", "Ag", "Ag", "Ag", "Ag", "Ag", "Ag", "Ag", "Ag", "Ag", "Ag", "Ag", "Ag", "Ag", "Ag", "Ag", "Ag", "Ag", "Ag", "Ag", "Ag", "Ag", "Ag", "Ag", "Ag", "Ag", "Ag", "Ag", "Ag", "Ag", "Ag", "Ag", "Ag", "Ag", "Ag", "Ag", "Ag", "Ag", "Ag"], "cell": [[8.2096, 0.0, 0.0], [0.0, 9.178612, 0.0], [-2.086607, -0.99435, 21.018016]], "positions": [[4.086339, 8.250619, 16.634244], [6.139561, 0.899873, 17.22791], [4.086972, 2.687285, 18.265641], [4.087425, -0.014781, 19.236432], [6.138801, 1.796986, 20.094868], [6.136665, -0.959597, 21.032137], [2.065737, 1.869921, 0.955752], [4.117608, 3.683719, 1.814298], [4.116788, 0.981828, 2.79126], [2.062936, 2.768315, 3.824992], [2.058377, 0.004274, 4.428233], [4.093545, 1.875182, 15.300547], [6.16119, 3.674764, 14.002785], [2.052838, 0.906358, 13.39393], [4.102034, 2.699338, 12.343021], [4.104284, -0.029792, 11.405274], [2.083875, 1.833942, 10.511872], [4.105437, 3.638649, 9.62814], [4.104958, 0.957497, 8.691475], [6.117753, 2.737846, 7.706764], [2.043864, -0.026258, 7.04593], [4.113708, 1.768393, 5.716321], [6.138476, 3.663745, 16.620654], [-0.016291, 5.486972, 17.246411], [6.140842, 7.272348, 18.262747], [6.136887, 4.568839, 19.236346], [-0.018864, 6.385409, 20.098052], [-0.019855, 3.630677, 21.033994], [4.119116, 6.460771, 0.959362], [6.16796, 8.274927, 1.814142], [6.171349, 5.57368, 2.788538], [4.11538, 7.359987, 3.829576], [4.117638, 4.602884, 4.420361], [6.162762, 6.449186, 15.318099], [-0.003726, 8.253517, 13.997722], [4.100475, 5.502792, 13.449855], [6.145446, 7.268888, 12.371314], [6.106484, 4.565241, 11.385175], [4.103439, 6.372783, 10.506091], [6.156879, 8.210635, 9.642896], [6.131668, 5.495174, 8.68512], [0.001589, 7.291879, 7.682655], [4.106248, 4.556286, 7.038067], [6.166826, 6.378876, 5.739552], [-0.016838, 8.251149, 16.619963], [2.036493, 0.900181, 17.229691], [-0.017109, 2.683914, 18.261481], [-0.019865, -0.020278, 19.231874], [2.032094, 1.796621, 20.092673], [2.033022, -0.954042, 21.035686], [6.172009, 1.871887, 0.957784], [0.013468, 3.684603, 1.820283], [0.012691, 0.9808, 2.786164], [6.170447, 2.767981, 3.823312], [6.174943, 0.004132, 4.426455], [-0.011319, 1.861272, 15.31359], [2.043011, 3.673022, 14.001259], [6.149362, 0.907993, 13.396847], [-0.002379, 2.683571, 12.366571], [-0.002139, 0.010441, 11.390785], [6.124406, 1.833307, 10.512229], [-0.000545, 3.627784, 9.664552], [0.000491, 0.954734, 8.681627], [2.094178, 2.738923, 7.706147], [6.167894, -0.026834, 7.04405], [0.005717, 1.806704, 5.766958], [2.036054, 3.665201, 16.619778], [4.088015, 5.487837, 17.22805], [2.03348, 7.274348, 18.267714], [2.035354, 4.569575, 19.235807], [4.085373, 6.385717, 20.092226], [4.08503, 3.631623, 21.040336], [0.013385, 6.460272, 0.9564], [2.068584, 8.274813, 1.816064], [2.06295, 5.57022, 2.78564], [0.012875, 7.357375, 3.812315], [0.012266, 4.598031, 4.431757], [2.026796, 6.450629, 15.317216], [4.102077, 8.265488, 14.01993], [-0.002905, 5.487059, 13.347309], [2.058427, 7.269147, 12.373803], [2.099267, 4.565893, 11.383606], [-0.001004, 6.387692, 10.526944], [2.052801, 8.210117, 9.645117], [2.078043, 5.494583, 8.683976], [4.105385, 7.340438, 7.645807], [-0.000897, 4.530144, 7.053428], [2.055437, 6.377351, 5.738092]]}}, {"cell": "Σ5(210) tilt boundary with one Os", "site": "in place of one Ag, 0.0 Å from site 4, 12 neighbours at 2.76–2.98 Å and the next at 4.02, +1.0 µB", "energy_from_the_grain_eV": 0.044, "dft_version": "0.2.0", "k_mesh": [4, 4, 2], "energy_eV": -672931.8626949614, "stress_GPa": [[1.5037, 0.0086, -0.0411], [0.0086, 1.4201, -0.0161], [-0.0411, -0.0161, 0.2067]], "total_site_moment_bohr_magnetons": 1.05, "start_made_by": "relaxation in the learned potential PET-OMat", "start_angstrom": {"symbols": ["Ag", "Ag", "Ag", "Ag", "Ag", "Ag", "Ag", "Ag", "Ag", "Ag", "Ag", "Ag", "Ag", "Ag", "Ag", "Ag", "Ag", "Ag", "Ag", "Ag", "Ag", "Ag", "Ag", "Ag", "Ag", "Ag", "Ag", "Ag", "Ag", "Ag", "Ag", "Ag", "Ag", "Ag", "Ag", "Ag", "Os", "Ag", "Ag", "Ag", "Ag", "Ag", "Ag", "Ag", "Ag", "Ag", "Ag", "Ag", "Ag", "Ag", "Ag", "Ag", "Ag", "Ag", "Ag", "Ag", "Ag", "Ag", "Ag", "Ag", "Ag", "Ag", "Ag", "Ag", "Ag", "Ag", "Ag", "Ag", "Ag", "Ag", "Ag", "Ag", "Ag", "Ag", "Ag", "Ag", "Ag", "Ag", "Ag", "Ag", "Ag", "Ag", "Ag", "Ag", "Ag", "Ag", "Ag", "Ag"], "cell": [[8.2096, 0.0, 0.0], [0.0, 9.178612, 0.0], [-2.086607, -0.99435, 21.018016]], "positions": [[4.076193, 8.268938, 16.619779], [6.139706, 0.907761, 17.247683], [4.083639, 2.690626, 18.26284], [4.084747, -0.017891, 19.229941], [6.137988, 1.795128, 20.095063], [6.136817, -0.963127, 21.030367], [2.066451, 1.862785, 0.952551], [4.119763, 3.672888, 1.811453], [4.118109, 0.964897, 2.785012], [2.063471, 2.741101, 3.812804], [2.064588, -0.022546, 4.427192], [4.105619, 1.895141, 15.315667], [6.153965, 3.617522, 14.00223], [2.046824, 0.91734, 13.448137], [4.08694, 2.690365, 12.378409], [4.134761, -0.009451, 11.41782], [2.050933, 1.799404, 10.550187], [4.104163, 3.637754, 9.65555], [4.105034, 0.942809, 8.688294], [6.158148, 2.720364, 7.666123], [2.052212, -0.050188, 7.053306], [4.110439, 1.754785, 5.742391], [6.139887, 3.673811, 16.625577], [-0.031227, 5.504342, 17.233444], [6.139647, 7.278674, 18.250696], [6.13901, 4.573745, 19.232333], [-0.019047, 6.385527, 20.093118], [-0.020768, 3.625771, 21.032942], [4.119338, 6.452242, 0.953615], [6.170728, 8.26385, 1.81541], [6.170723, 5.553497, 2.785085], [4.117859, 7.332187, 3.811829], [4.115903, 4.567739, 4.42264], [6.149725, 6.521508, 15.226548], [-0.029592, 8.245013, 13.996287], [4.155274, 5.525264, 13.34857], [6.155133, 7.316246, 12.368623], [6.155066, 4.639177, 11.427018], [4.127926, 6.428107, 10.558291], [6.156983, 8.215015, 9.682364], [6.156814, 5.525532, 8.665991], [0.001783, 7.304007, 7.663808], [4.093929, 4.542484, 7.047554], [6.16311, 6.347977, 5.742726], [-0.006093, 8.270453, 16.621057], [2.036387, 0.919892, 17.212833], [-0.013863, 2.689884, 18.263072], [-0.016988, -0.018171, 19.231682], [2.0338, 1.79214, 20.089255], [2.03349, -0.963831, 21.030561], [6.170843, 1.86213, 0.953141], [0.012758, 3.672983, 1.815088], [0.011739, 0.964822, 2.78599], [6.168485, 2.741541, 3.821144], [6.168596, -0.020134, 4.431473], [-0.020436, 1.893849, 15.31624], [2.050395, 3.733923, 14.00349], [6.154914, 0.86688, 13.361928], [0.012866, 2.691971, 12.378408], [-0.033148, -0.00943, 11.419564], [6.156158, 1.85391, 10.534107], [-0.000322, 3.638876, 9.657176], [5e-05, 0.943746, 8.688678], [2.053576, 2.714938, 7.666932], [6.158149, -0.052531, 7.062852], [0.007136, 1.756187, 5.742473], [2.034416, 3.690577, 16.625526], [4.102144, 5.504191, 17.23346], [2.034914, 7.273133, 18.258993], [2.033229, 4.571855, 19.236879], [4.086362, 6.384598, 20.092596], [4.086078, 3.626124, 21.032169], [0.013776, 6.453292, 0.951477], [2.065988, 8.264445, 1.814022], [2.06494, 5.555605, 2.782764], [0.009659, 7.332705, 3.810873], [0.012895, 4.568483, 4.423966], [2.042077, 6.455594, 15.302185], [4.128611, 8.24851, 13.995442], [-0.057701, 5.524421, 13.348351], [2.050363, 7.292163, 12.388861], [2.051644, 4.60427, 11.397844], [-0.025003, 6.428111, 10.559972], [2.051001, 8.225162, 9.661935], [2.052109, 5.541494, 8.701112], [4.104855, 7.304849, 7.662339], [0.010656, 4.541675, 7.048352], [2.058031, 6.347888, 5.736336]]}, "relaxed_by_dft_angstrom": {"symbols": ["Ag", "Ag", "Ag", "Ag", "Ag", "Ag", "Ag", "Ag", "Ag", "Ag", "Ag", "Ag", "Ag", "Ag", "Ag", "Ag", "Ag", "Ag", "Ag", "Ag", "Ag", "Ag", "Ag", "Ag", "Ag", "Ag", "Ag", "Ag", "Ag", "Ag", "Ag", "Ag", "Ag", "Ag", "Ag", "Ag", "Os", "Ag", "Ag", "Ag", "Ag", "Ag", "Ag", "Ag", "Ag", "Ag", "Ag", "Ag", "Ag", "Ag", "Ag", "Ag", "Ag", "Ag", "Ag", "Ag", "Ag", "Ag", "Ag", "Ag", "Ag", "Ag", "Ag", "Ag", "Ag", "Ag", "Ag", "Ag", "Ag", "Ag", "Ag", "Ag", "Ag", "Ag", "Ag", "Ag", "Ag", "Ag", "Ag", "Ag", "Ag", "Ag", "Ag", "Ag", "Ag", "Ag", "Ag", "Ag"], "cell": [[8.2096, 0.0, 0.0], [0.0, 9.178612, 0.0], [-2.086607, -0.99435, 21.018016]], "positions": [[4.075959, 8.264044, 16.621966], [6.140509, 0.900942, 17.234692], [4.085875, 2.683108, 18.257751], [4.087028, -0.021694, 19.235332], [6.138695, 1.793618, 20.090705], [6.137141, -0.963541, 21.035784], [2.065925, 1.86404, 0.957349], [4.119116, 3.674622, 1.810297], [4.119734, 0.972177, 2.789963], [2.064203, 2.751436, 3.822299], [2.065126, -0.01527, 4.425082], [4.105122, 1.883686, 15.315797], [6.154973, 3.625734, 14.004045], [2.047445, 0.907355, 13.452005], [4.089143, 2.687359, 12.378084], [4.135047, -0.009747, 11.415066], [2.051685, 1.798639, 10.548655], [4.103406, 3.639172, 9.654635], [4.105443, 0.943102, 8.686271], [6.158754, 2.72613, 7.646113], [2.052125, -0.041928, 7.046592], [4.110153, 1.766648, 5.739726], [6.13869, 3.673843, 16.621404], [-0.027082, 5.495637, 17.228882], [6.138886, 7.275168, 18.254106], [6.138078, 4.568701, 19.233079], [-0.019483, 6.381329, 20.089513], [-0.020789, 3.62369, 21.03092], [4.119335, 6.453592, 0.955072], [6.169815, 8.268326, 1.813422], [6.169775, 5.556727, 2.785855], [4.117896, 7.342227, 3.809077], [4.118225, 4.576816, 4.422431], [6.147283, 6.503199, 15.253528], [-0.026383, 8.247996, 14.006276], [4.144915, 5.517134, 13.367306], [6.15426, 7.303437, 12.382713], [6.154536, 4.631146, 11.42392], [4.124368, 6.425177, 10.55695], [6.157442, 8.21043, 9.679592], [6.157651, 5.523419, 8.664554], [0.001756, 7.311901, 7.657154], [4.095828, 4.550019, 7.040215], [6.164379, 6.369085, 5.737955], [-0.005514, 8.261908, 16.623913], [2.035891, 0.910478, 17.211127], [-0.015766, 2.684807, 18.256228], [-0.019987, -0.020506, 19.234995], [2.032777, 1.788971, 20.08382], [2.033558, -0.959999, 21.03208], [6.171442, 1.866515, 0.957307], [0.013141, 3.673727, 1.81603], [0.010239, 0.971287, 2.792516], [6.169151, 2.749172, 3.835928], [6.168586, -0.017864, 4.433862], [-0.023035, 1.882018, 15.314239], [2.04935, 3.716648, 14.005991], [6.153918, 0.870303, 13.370366], [0.010766, 2.688386, 12.375785], [-0.034636, -0.010586, 11.416573], [6.154979, 1.853841, 10.526344], [0.000916, 3.638736, 9.653142], [-0.00055, 0.944083, 8.689233], [2.053511, 2.722175, 7.6552], [6.159433, -0.048144, 7.059199], [0.007821, 1.763119, 5.738051], [2.036382, 3.683373, 16.622832], [4.099323, 5.497173, 17.229022], [2.035475, 7.26949, 18.262858], [2.03364, 4.564947, 19.238405], [4.085943, 6.381255, 20.092742], [4.086287, 3.623982, 21.032014], [0.013606, 6.453529, 0.954133], [2.067012, 8.267966, 1.810564], [2.064813, 5.558408, 2.782937], [0.01039, 7.34258, 3.809572], [0.011914, 4.579096, 4.42343], [2.042649, 6.446484, 15.301888], [4.123222, 8.250426, 14.004146], [-0.046889, 5.516302, 13.367359], [2.049353, 7.291127, 12.388391], [2.050885, 4.606456, 11.399697], [-0.021808, 6.423227, 10.557046], [2.051318, 8.222653, 9.663391], [2.05262, 5.539937, 8.694582], [4.105556, 7.311852, 7.658896], [0.009912, 4.54953, 7.040828], [2.058668, 6.373796, 5.731073]]}}, {"cell": "Σ5(210) tilt boundary with one Os", "site": "in place of one Ag, 0.2 Å from site 2, 11 neighbours at 2.77–2.93 Å and the next at 3.98, +1.1 µB", "energy_from_the_grain_eV": 0.17, "dft_version": "0.2.0", "k_mesh": [4, 4, 2], "energy_eV": -672931.7379367396, "stress_GPa": [[1.5347, 0.007, -0.0384], [0.007, 1.4284, 0.0577], [-0.0384, 0.0577, 0.1788]], "total_site_moment_bohr_magnetons": 1.16, "start_made_by": "relaxation in the learned potential PET-OMat", "start_angstrom": {"symbols": ["Ag", "Ag", "Ag", "Ag", "Ag", "Ag", "Ag", "Ag", "Ag", "Ag", "Ag", "Ag", "Ag", "Ag", "Ag", "Ag", "Ag", "Ag", "Ag", "Ag", "Ag", "Ag", "Ag", "Ag", "Ag", "Ag", "Ag", "Ag", "Ag", "Ag", "Ag", "Ag", "Ag", "Ag", "Ag", "Ag", "Ag", "Ag", "Ag", "Ag", "Ag", "Ag", "Ag", "Ag", "Ag", "Ag", "Ag", "Ag", "Ag", "Ag", "Ag", "Ag", "Ag", "Ag", "Ag", "Ag", "Ag", "Os", "Ag", "Ag", "Ag", "Ag", "Ag", "Ag", "Ag", "Ag", "Ag", "Ag", "Ag", "Ag", "Ag", "Ag", "Ag", "Ag", "Ag", "Ag", "Ag", "Ag", "Ag", "Ag", "Ag", "Ag", "Ag", "Ag", "Ag", "Ag", "Ag", "Ag"], "cell": [[8.2096, 0.0, 0.0], [0.0, 9.178612, 0.0], [-2.086607, -0.99435, 21.018016]], "positions": [[4.094568, 8.166962, 16.636717], [6.143398, 0.819689, 17.250403], [4.088431, 2.601204, 18.253694], [4.085467, -0.095425, 19.237418], [6.13962, 1.717446, 20.090747], [6.139727, -1.035922, 21.035545], [2.067819, 1.799331, 0.95125], [4.119918, 3.613124, 1.814881], [4.116366, 0.910006, 2.787677], [2.06394, 2.691443, 3.8044], [2.063364, -0.071303, 4.43125], [4.259664, 1.840251, 15.241684], [6.151837, 3.708195, 14.00189], [2.046469, 0.997117, 13.471545], [4.088119, 2.77047, 12.394982], [4.103467, 0.103981, 11.423518], [2.049076, 1.912, 10.54129], [4.097873, 3.724473, 9.664672], [4.09891, 1.017419, 8.685136], [6.156596, 2.791269, 7.706442], [2.051136, 0.021627, 7.055393], [4.114944, 1.776543, 5.739655], [6.142826, 3.621239, 16.636707], [0.014898, 5.409518, 17.218549], [6.142237, 7.1839, 18.273307], [6.140972, 4.48954, 19.238724], [-0.013346, 6.306528, 20.093309], [-0.013081, 3.551797, 21.028486], [4.119897, 6.384875, 0.946136], [6.172511, 8.201514, 1.811466], [6.170983, 5.497363, 2.780671], [4.116318, 7.280236, 3.799943], [4.116579, 4.519896, 4.428433], [6.146201, 6.425714, 15.336898], [-0.114182, 8.412213, 14.028682], [4.118676, 5.61054, 13.41075], [6.152979, 7.411498, 12.35772], [6.153851, 4.716012, 11.426328], [4.088149, 6.504056, 10.538671], [6.154604, 8.306856, 9.636806], [6.155571, 5.60746, 8.697626], [-0.005752, 7.381997, 7.656383], [4.110294, 4.612584, 7.051953], [6.162349, 6.355725, 5.736847], [-0.018613, 8.166108, 16.636672], [2.03741, 0.816791, 17.170635], [-0.013673, 2.601539, 18.254803], [-0.013921, -0.095406, 19.23724], [2.035899, 1.716338, 20.08341], [2.033948, -1.03251, 21.041592], [6.17231, 1.797809, 0.953068], [0.014981, 3.616438, 1.811412], [0.015857, 0.911294, 2.782941], [6.169441, 2.691899, 3.80173], [6.172349, -0.072901, 4.419908], [-0.173177, 1.83934, 15.24339], [2.047631, 3.797378, 14.012683], [6.152467, 1.023228, 13.205355], [0.007537, 2.770922, 12.395833], [-0.006464, 0.104481, 11.424352], [6.154012, 1.916555, 10.556823], [0.001788, 3.724544, 9.664774], [0.002514, 1.017588, 8.68475], [2.051836, 2.792224, 7.654349], [6.155807, 0.037917, 7.041248], [0.000734, 1.776626, 5.739072], [2.037409, 3.536074, 16.611606], [4.060299, 5.409927, 17.217875], [2.037309, 7.210057, 18.273454], [2.035845, 4.491143, 19.217215], [4.084698, 6.30552, 20.091245], [4.081892, 3.551876, 21.027925], [0.016209, 6.384965, 0.945234], [2.066975, 8.20295, 1.817481], [2.066733, 5.497578, 2.781745], [0.012707, 7.278527, 3.797048], [0.014227, 4.519153, 4.426798], [2.042513, 6.542746, 15.294042], [4.209225, 8.411921, 14.028736], [-0.026454, 5.610727, 13.413199], [2.047536, 7.39721, 12.443751], [2.048054, 4.693382, 11.42249], [0.010689, 6.50475, 10.538961], [2.049138, 8.314052, 9.678283], [2.050476, 5.613249, 8.680804], [4.108737, 7.382531, 7.657412], [-0.008427, 4.611889, 7.05076], [2.057558, 6.361911, 5.743139]]}, "relaxed_by_dft_angstrom": {"symbols": ["Ag", "Ag", "Ag", "Ag", "Ag", "Ag", "Ag", "Ag", "Ag", "Ag", "Ag", "Ag", "Ag", "Ag", "Ag", "Ag", "Ag", "Ag", "Ag", "Ag", "Ag", "Ag", "Ag", "Ag", "Ag", "Ag", "Ag", "Ag", "Ag", "Ag", "Ag", "Ag", "Ag", "Ag", "Ag", "Ag", "Ag", "Ag", "Ag", "Ag", "Ag", "Ag", "Ag", "Ag", "Ag", "Ag", "Ag", "Ag", "Ag", "Ag", "Ag", "Ag", "Ag", "Ag", "Ag", "Ag", "Ag", "Os", "Ag", "Ag", "Ag", "Ag", "Ag", "Ag", "Ag", "Ag", "Ag", "Ag", "Ag", "Ag", "Ag", "Ag", "Ag", "Ag", "Ag", "Ag", "Ag", "Ag", "Ag", "Ag", "Ag", "Ag", "Ag", "Ag", "Ag", "Ag", "Ag", "Ag"], "cell": [[8.2096, 0.0, 0.0], [0.0, 9.178612, 0.0], [-2.086607, -0.99435, 21.018016]], "positions": [[4.090707, 8.162305, 16.636499], [6.140927, 0.814866, 17.22973], [4.089937, 2.596721, 18.255351], [4.08789, -0.096962, 19.238432], [6.139129, 1.715928, 20.090812], [6.139233, -1.035796, 21.035411], [2.067754, 1.798727, 0.959337], [4.119744, 3.614196, 1.811239], [4.116426, 0.914006, 2.794451], [2.065383, 2.699436, 3.812926], [2.063095, -0.068497, 4.433918], [4.218603, 1.84632, 15.259507], [6.151545, 3.712815, 14.012453], [2.047183, 0.992171, 13.454943], [4.098482, 2.77819, 12.388894], [4.112798, 0.102982, 11.42004], [2.048194, 1.909431, 10.543871], [4.100551, 3.723535, 9.660954], [4.09968, 1.019023, 8.682164], [6.156069, 2.798132, 7.68027], [2.051392, 0.031534, 7.050833], [4.114522, 1.792028, 5.737205], [6.142547, 3.617084, 16.637898], [0.015054, 5.403881, 17.216691], [6.141219, 7.182181, 18.269906], [6.139946, 4.488493, 19.24058], [-0.013734, 6.306061, 20.093745], [-0.01422, 3.553573, 21.02867], [4.119551, 6.386482, 0.951773], [6.173335, 8.203766, 1.812906], [6.170822, 5.500965, 2.779974], [4.117432, 7.287915, 3.811394], [4.120731, 4.523182, 4.427405], [6.14851, 6.428185, 15.340014], [-0.090319, 8.397352, 14.034485], [4.115845, 5.603162, 13.417221], [6.153555, 7.402899, 12.367804], [6.152317, 4.709878, 11.420911], [4.09275, 6.505208, 10.53769], [6.154981, 8.298578, 9.633575], [6.156058, 5.609553, 8.685627], [-0.004839, 7.389241, 7.637629], [4.106287, 4.62036, 7.044899], [6.162871, 6.368095, 5.728634], [-0.016606, 8.163666, 16.637797], [2.037713, 0.813884, 17.174742], [-0.016822, 2.594822, 18.257981], [-0.016694, -0.097408, 19.240815], [2.035695, 1.711701, 20.087082], [2.034234, -1.032481, 21.043599], [6.172899, 1.796405, 0.958322], [0.015463, 3.616831, 1.807016], [0.016151, 0.914048, 2.788264], [6.169432, 2.697362, 3.807703], [6.173312, -0.068843, 4.423507], [-0.134942, 1.844077, 15.262092], [2.049647, 3.773612, 14.01636], [6.152255, 1.0129, 13.252357], [-0.002812, 2.778296, 12.390296], [-0.015495, 0.102107, 11.420045], [6.154748, 1.908654, 10.549497], [-0.001189, 3.724927, 9.660705], [0.001128, 1.019836, 8.681166], [2.052065, 2.80114, 7.647965], [6.155343, 0.044111, 7.037207], [0.003606, 1.789651, 5.734735], [2.036192, 3.534611, 16.615451], [4.059508, 5.403322, 17.214884], [2.036202, 7.204937, 18.27626], [2.035146, 4.487529, 19.22468], [4.083555, 6.306327, 20.091961], [4.082679, 3.552045, 21.026766], [0.016523, 6.386096, 0.947907], [2.066193, 8.20454, 1.818555], [2.066259, 5.500824, 2.786669], [0.013074, 7.283941, 3.808414], [0.011396, 4.521338, 4.425074], [2.0407, 6.511421, 15.298091], [4.188217, 8.398235, 14.034364], [-0.021647, 5.601495, 13.413749], [2.048702, 7.397234, 12.435849], [2.048263, 4.692519, 11.419697], [0.006764, 6.50515, 10.536061], [2.050099, 8.314999, 9.67505], [2.049722, 5.619104, 8.678441], [4.107844, 7.389241, 7.637614], [-0.005446, 4.618941, 7.042149], [2.059247, 6.370965, 5.734218]]}}, {"cell": "Σ5(210) tilt boundary with one Os", "site": "interstitial, 11 neighbours at 2.60–3.25 Å and the next at 4.15", "energy_from_the_grain_eV": 0.229, "dft_version": "0.2.0", "k_mesh": [4, 4, 2], "energy_eV": -680535.5926655213, "stress_GPa": [[0.4258, 0.0094, -0.0276], [0.0094, 0.1703, 0.0209], [-0.0276, 0.0209, -0.9349]], "total_site_moment_bohr_magnetons": 0.0, "start_made_by": "relaxation in the learned potential PET-OMat", "start_angstrom": {"symbols": ["Ag", "Ag", "Ag", "Ag", "Ag", "Ag", "Ag", "Ag", "Ag", "Ag", "Ag", "Ag", "Ag", "Ag", "Ag", "Ag", "Ag", "Ag", "Ag", "Ag", "Ag", "Ag", "Ag", "Ag", "Ag", "Ag", "Ag", "Ag", "Ag", "Ag", "Ag", "Ag", "Ag", "Ag", "Ag", "Ag", "Ag", "Ag", "Ag", "Ag", "Ag", "Ag", "Ag", "Ag", "Ag", "Ag", "Ag", "Ag", "Ag", "Ag", "Ag", "Ag", "Ag", "Ag", "Ag", "Ag", "Ag", "Ag", "Ag", "Ag", "Ag", "Ag", "Ag", "Ag", "Ag", "Ag", "Ag", "Ag", "Ag", "Ag", "Ag", "Ag", "Ag", "Ag", "Ag", "Ag", "Ag", "Ag", "Ag", "Ag", "Ag", "Ag", "Ag", "Ag", "Ag", "Ag", "Ag", "Ag", "Os"], "cell": [[8.2096, 0.0, 0.0], [0.0, 9.178612, 0.0], [-2.086607, -0.99435, 21.018016]], "positions": [[4.258769, 8.208197, 16.66064], [6.144129, 0.943394, 17.347649], [4.108547, 2.718312, 18.346993], [4.112715, -0.028781, 19.290909], [6.142772, 1.800608, 20.158489], [6.143866, -0.960263, 21.079913], [2.07101, 1.88335, 0.991876], [4.122145, 3.704815, 1.865095], [4.117231, 0.991684, 2.784516], [2.070172, 2.77737, 3.843028], [2.070226, 0.008814, 4.42122], [4.017001, 1.750393, 15.318746], [6.155567, 3.664155, 14.020176], [2.050425, 0.982431, 13.046743], [4.122124, 2.743853, 12.308025], [4.132056, 0.00841, 11.347093], [2.051317, 1.867481, 10.394711], [4.107134, 3.653347, 9.612613], [4.110343, 0.95134, 8.630132], [6.159568, 2.728795, 7.614735], [2.05269, -0.046736, 7.039144], [4.117708, 1.768212, 5.71725], [6.14281, 3.629415, 16.633027], [-0.022857, 5.451401, 17.285808], [6.145522, 7.230465, 18.380208], [6.143965, 4.557654, 19.269495], [0.023774, 6.380149, 20.112512], [-0.016314, 3.654138, 21.082353], [4.122631, 6.465976, 0.980169], [6.166284, 8.28269, 1.80937], [6.175744, 5.593917, 2.806669], [4.119342, 7.36849, 3.825977], [4.119939, 4.613479, 4.436657], [6.148257, 6.33803, 15.325743], [-0.197854, 8.234924, 13.97501], [4.106575, 5.477911, 13.363189], [6.151032, 7.242659, 12.254993], [6.156117, 4.585757, 11.383986], [4.065528, 6.409695, 10.510567], [6.155939, 8.217563, 9.592644], [6.159163, 5.538449, 8.673196], [0.003228, 7.318585, 7.651009], [4.115576, 4.561971, 7.038418], [6.168106, 6.374392, 5.736784], [-0.177106, 8.211458, 16.658189], [2.040032, 0.953539, 17.565034], [-0.03046, 2.718794, 18.345263], [-0.035197, -0.027828, 19.289008], [2.038381, 1.834323, 20.208834], [2.036573, -0.953318, 21.026777], [6.175828, 1.881812, 0.994214], [0.018349, 3.700223, 1.837899], [0.021748, 0.996684, 2.796281], [6.169934, 2.780384, 3.834784], [6.171801, 0.012198, 4.397259], [0.06939, 1.751348, 15.314646], [2.048703, 3.615102, 14.001754], [6.15307, 0.983604, 13.288888], [-0.021222, 2.743807, 12.305532], [-0.031419, 0.008075, 11.347598], [6.15655, 1.833609, 10.455859], [-0.003394, 3.654655, 9.60689], [-0.004944, 0.950187, 8.631416], [2.05317, 2.736978, 7.58058], [6.157351, -0.042363, 7.007649], [0.002945, 1.766571, 5.718489], [2.039721, 3.597475, 16.644636], [4.102914, 5.450713, 17.287861], [2.039699, 7.298761, 18.154805], [2.038081, 4.580351, 19.241595], [4.053045, 6.379268, 20.109359], [4.091352, 3.654532, 21.08379], [0.019149, 6.476959, 0.970349], [2.079295, 8.285236, 1.819566], [2.067497, 5.59235, 2.804878], [0.016113, 7.369351, 3.818655], [0.017259, 4.604308, 4.421105], [2.045177, 6.177126, 15.328605], [4.290857, 8.238214, 13.977719], [-0.009985, 5.477811, 13.362256], [2.049547, 7.330393, 12.501451], [2.050122, 4.618768, 11.409321], [0.035628, 6.410919, 10.513365], [2.051828, 8.226649, 9.655639], [2.050662, 5.531503, 8.653127], [4.104282, 7.317556, 7.648197], [-0.01028, 4.563432, 7.027025], [2.057245, 6.370899, 5.736203], [2.043234, -0.321622, 15.296858]]}, "relaxed_by_dft_angstrom": {"symbols": ["Ag", "Ag", "Ag", "Ag", "Ag", "Ag", "Ag", "Ag", "Ag", "Ag", "Ag", "Ag", "Ag", "Ag", "Ag", "Ag", "Ag", "Ag", "Ag", "Ag", "Ag", "Ag", "Ag", "Ag", "Ag", "Ag", "Ag", "Ag", "Ag", "Ag", "Ag", "Ag", "Ag", "Ag", "Ag", "Ag", "Ag", "Ag", "Ag", "Ag", "Ag", "Ag", "Ag", "Ag", "Ag", "Ag", "Ag", "Ag", "Ag", "Ag", "Ag", "Ag", "Ag", "Ag", "Ag", "Ag", "Ag", "Ag", "Ag", "Ag", "Ag", "Ag", "Ag", "Ag", "Ag", "Ag", "Ag", "Ag", "Ag", "Ag", "Ag", "Ag", "Ag", "Ag", "Ag", "Ag", "Ag", "Ag", "Ag", "Ag", "Ag", "Ag", "Ag", "Ag", "Ag", "Ag", "Ag", "Ag", "Os"], "cell": [[8.2096, 0.0, 0.0], [0.0, 9.178612, 0.0], [-2.086607, -0.99435, 21.018016]], "positions": [[4.267663, 8.200015, 16.663901], [6.144996, 0.941964, 17.331673], [4.108571, 2.711855, 18.338064], [4.116764, -0.0305, 19.288497], [6.141839, 1.797291, 20.156376], [6.143645, -0.959863, 21.086387], [2.071396, 1.886756, 0.99659], [4.122959, 3.707211, 1.864363], [4.117978, 0.999086, 2.788424], [2.070663, 2.789461, 3.854516], [2.069193, 0.020613, 4.42423], [4.036406, 1.759193, 15.31497], [6.154094, 3.665924, 14.020674], [2.050054, 0.980823, 13.047525], [4.121128, 2.741433, 12.309795], [4.135364, 0.006388, 11.350528], [2.050506, 1.85935, 10.394904], [4.100984, 3.649491, 9.611908], [4.108849, 0.953182, 8.629529], [6.159692, 2.735568, 7.612398], [2.052851, -0.044065, 7.036888], [4.120434, 1.781553, 5.719888], [6.144796, 3.628521, 16.630463], [-0.019354, 5.443211, 17.275398], [6.146113, 7.222708, 18.385841], [6.144297, 4.550704, 19.272044], [0.024373, 6.377787, 20.111372], [-0.014187, 3.649065, 21.083413], [4.122831, 6.465809, 0.984323], [6.164992, 8.285669, 1.812315], [6.176563, 5.598298, 2.807454], [4.11934, 7.38211, 3.830472], [4.120545, 4.624851, 4.438489], [6.148602, 6.321743, 15.328306], [-0.214818, 8.228531, 13.977117], [4.104722, 5.471624, 13.371035], [6.15239, 7.234987, 12.246669], [6.154788, 4.579574, 11.376973], [4.064673, 6.408172, 10.50832], [6.155242, 8.215316, 9.590295], [6.158233, 5.537905, 8.669532], [0.002988, 7.32412, 7.64033], [4.116551, 4.565922, 7.034407], [6.168218, 6.394532, 5.735939], [-0.184437, 8.202685, 16.662319], [2.037906, 0.94516, 17.560847], [-0.031271, 2.712451, 18.339916], [-0.040435, -0.029671, 19.28816], [2.037343, 1.827879, 20.203963], [2.035812, -0.955468, 21.028328], [6.174819, 1.885338, 0.994493], [0.017831, 3.702244, 1.839158], [0.02076, 1.005961, 2.80156], [6.170079, 2.790514, 3.844458], [6.173066, 0.021889, 4.403203], [0.051729, 1.758315, 15.315892], [2.048079, 3.607618, 14.004987], [6.153062, 0.985781, 13.300135], [-0.021678, 2.741875, 12.310249], [-0.035574, 0.006372, 11.350126], [6.156712, 1.830367, 10.455858], [0.001677, 3.649674, 9.607357], [-0.004062, 0.952076, 8.629112], [2.054027, 2.743567, 7.569971], [6.157694, -0.036035, 7.007752], [0.002953, 1.782814, 5.718688], [2.040434, 3.586838, 16.642026], [4.099813, 5.441596, 17.278306], [2.038948, 7.294664, 18.155107], [2.03665, 4.574825, 19.241695], [4.052206, 6.377222, 20.108481], [4.088433, 3.650116, 21.082629], [0.018748, 6.478277, 0.972716], [2.080351, 8.287, 1.822535], [2.066295, 5.598505, 2.807781], [0.016844, 7.382649, 3.824952], [0.017556, 4.615121, 4.425893], [2.046272, 6.149802, 15.329986], [4.30823, 8.230455, 13.978803], [-0.006929, 5.471836, 13.367985], [2.04834, 7.33298, 12.50946], [2.050616, 4.6185, 11.40793], [0.036192, 6.408489, 10.508451], [2.051534, 8.223026, 9.658574], [2.051243, 5.532472, 8.646568], [4.105124, 7.323382, 7.63393], [-0.009981, 4.568853, 7.025679], [2.057045, 6.38729, 5.736782], [2.044567, -0.341504, 15.291351]]}}, {"cell": "clean Σ9(221) tilt boundary", "dft_version": "0.2.0", "k_mesh": [4, 4, 2], "energy_eV": -729973.9654584253, "stress_GPa": [[0.9094, 0.0, -0.0], [0.0, -0.1898, 0.0012], [-0.0, 0.0012, -0.1653]], "total_site_moment_bohr_magnetons": 0.0, "start_made_by": "relaxation in the learned potential PET-OMat", "start_angstrom": {"symbols": ["Ag", "Ag", "Ag", "Ag", "Ag", "Ag", "Ag", "Ag", "Ag", "Ag", "Ag", "Ag", "Ag", "Ag", "Ag", "Ag", "Ag", "Ag", "Ag", "Ag", "Ag", "Ag", "Ag", "Ag", "Ag", "Ag", "Ag", "Ag", "Ag", "Ag", "Ag", "Ag", "Ag", "Ag", "Ag", "Ag", "Ag", "Ag", "Ag", "Ag", "Ag", "Ag", "Ag", "Ag", "Ag", "Ag", "Ag", "Ag", "Ag", "Ag", "Ag", "Ag", "Ag", "Ag", "Ag", "Ag", "Ag", "Ag", "Ag", "Ag", "Ag", "Ag", "Ag", "Ag", "Ag", "Ag", "Ag", "Ag", "Ag", "Ag", "Ag", "Ag", "Ag", "Ag", "Ag", "Ag", "Ag", "Ag", "Ag", "Ag", "Ag", "Ag", "Ag", "Ag", "Ag", "Ag", "Ag", "Ag", "Ag", "Ag", "Ag", "Ag", "Ag", "Ag", "Ag", "Ag"], "cell": [[8.707596, 0.0, -0.0], [-0.0, 8.707596, -0.0], [0.0, -0.87076, 22.539511]], "positions": [[0.721107, 5.164327, 16.982692], [2.172373, 0.85327, 18.207372], [0.721107, 3.188183, 18.85959], [2.172373, 5.669962, 19.395938], [0.721107, -0.659623, 20.12996], [2.172373, 1.745143, 20.911504], [0.721107, 4.210205, 21.51801], [2.172373, 6.636723, 22.15543], [0.721107, 1.18628, 0.41057], [2.172373, 3.612797, 1.04799], [0.721107, 6.07786, 1.654497], [2.172373, 8.482626, 2.43604], [0.721107, 2.153041, 3.170062], [2.172373, 4.634819, 3.706411], [0.721107, 6.969732, 4.358628], [2.172373, 2.658675, 5.583309], [2.172373, 7.520952, 16.382705], [0.721107, 1.277627, 15.784224], [2.172373, 3.648886, 15.05628], [0.721107, 6.07953, 14.312937], [2.172373, -0.187838, 13.683051], [0.721107, 2.218915, 13.018023], [2.172373, 4.634779, 12.289835], [0.721107, 7.057175, 11.613167], [2.172373, 0.765828, 10.952833], [0.721107, 3.188224, 10.276165], [2.172373, 5.604088, 9.547977], [0.721107, 8.010841, 8.882949], [2.172373, 1.743473, 8.253064], [0.721107, 4.174116, 7.50972], [2.172373, 6.545376, 6.781776], [0.721107, 0.302051, 6.183296], [3.623639, 5.164327, 16.982692], [5.074905, 0.85327, 18.207372], [3.623639, 3.188183, 18.85959], [5.074905, 5.669962, 19.395938], [3.623639, -0.659623, 20.12996], [5.074905, 1.745143, 20.911504], [3.623639, 4.210205, 21.51801], [5.074905, 6.636723, 22.15543], [3.623639, 1.18628, 0.41057], [5.074905, 3.612797, 1.04799], [3.623639, 6.07786, 1.654497], [5.074905, 8.482626, 2.43604], [3.623639, 2.153041, 3.170062], [5.074905, 4.634819, 3.706411], [3.623639, 6.969732, 4.358628], [5.074905, 2.658675, 5.583309], [5.074905, 7.520952, 16.382705], [3.623639, 1.277627, 15.784224], [5.074905, 3.648886, 15.05628], [3.623639, 6.07953, 14.312937], [5.074905, -0.187838, 13.683051], [3.623639, 2.218915, 13.018023], [5.074905, 4.634779, 12.289835], [3.623639, 7.057175, 11.613167], [5.074905, 0.765828, 10.952833], [3.623639, 3.188224, 10.276165], [5.074905, 5.604088, 9.547977], [3.623639, 8.010841, 8.882949], [5.074905, 1.743473, 8.253064], [3.623639, 4.174116, 7.50972], [5.074905, 6.545376, 6.781776], [3.623639, 0.302051, 6.183296], [6.526171, 5.164327, 16.982692], [7.977437, 0.85327, 18.207372], [6.526171, 3.188183, 18.85959], [7.977437, 5.669962, 19.395938], [6.526171, -0.659623, 20.12996], [7.977437, 1.745143, 20.911504], [6.526171, 4.210205, 21.51801], [7.977437, 6.636723, 22.15543], [6.526171, 1.18628, 0.41057], [7.977437, 3.612797, 1.04799], [6.526171, 6.07786, 1.654497], [7.977437, 8.482626, 2.43604], [6.526171, 2.153041, 3.170062], [7.977437, 4.634819, 3.706411], [6.526171, 6.969732, 4.358628], [7.977437, 2.658675, 5.583309], [7.977437, 7.520952, 16.382705], [6.526171, 1.277627, 15.784224], [7.977437, 3.648886, 15.05628], [6.526171, 6.07953, 14.312937], [7.977437, -0.187838, 13.683051], [6.526171, 2.218915, 13.018023], [7.977437, 4.634779, 12.289835], [6.526171, 7.057175, 11.613167], [7.977437, 0.765828, 10.952833], [6.526171, 3.188224, 10.276165], [7.977437, 5.604088, 9.547977], [6.526171, 8.010841, 8.882949], [7.977437, 1.743473, 8.253064], [6.526171, 4.174116, 7.50972], [7.977437, 6.545376, 6.781776], [6.526171, 0.302051, 6.183296]]}, "relaxed_by_dft_angstrom": {"symbols": ["Ag", "Ag", "Ag", "Ag", "Ag", "Ag", "Ag", "Ag", "Ag", "Ag", "Ag", "Ag", "Ag", "Ag", "Ag", "Ag", "Ag", "Ag", "Ag", "Ag", "Ag", "Ag", "Ag", "Ag", "Ag", "Ag", "Ag", "Ag", "Ag", "Ag", "Ag", "Ag", "Ag", "Ag", "Ag", "Ag", "Ag", "Ag", "Ag", "Ag", "Ag", "Ag", "Ag", "Ag", "Ag", "Ag", "Ag", "Ag", "Ag", "Ag", "Ag", "Ag", "Ag", "Ag", "Ag", "Ag", "Ag", "Ag", "Ag", "Ag", "Ag", "Ag", "Ag", "Ag", "Ag", "Ag", "Ag", "Ag", "Ag", "Ag", "Ag", "Ag", "Ag", "Ag", "Ag", "Ag", "Ag", "Ag", "Ag", "Ag", "Ag", "Ag", "Ag", "Ag", "Ag", "Ag", "Ag", "Ag", "Ag", "Ag", "Ag", "Ag", "Ag", "Ag", "Ag", "Ag"], "cell": [[8.707596, 0.0, 0.0], [0.0, 8.707596, 0.0], [0.0, -0.87076, 22.539511]], "positions": [[0.721107, 5.164327, 16.982692], [2.172373, 0.85327, 18.207372], [0.721107, 3.188183, 18.85959], [2.172373, 5.669962, 19.395938], [0.721107, -0.659623, 20.12996], [2.172373, 1.745143, 20.911504], [0.721107, 4.210205, 21.51801], [2.172373, 6.636723, 22.15543], [0.721107, 1.18628, 0.41057], [2.172373, 3.612797, 1.04799], [0.721107, 6.07786, 1.654497], [2.172373, 8.482626, 2.43604], [0.721107, 2.153041, 3.170062], [2.172373, 4.634819, 3.706411], [0.721107, 6.969732, 4.358628], [2.172373, 2.658675, 5.583309], [2.172373, 7.520952, 16.382705], [0.721107, 1.277627, 15.784224], [2.172373, 3.648886, 15.05628], [0.721107, 6.07953, 14.312937], [2.172373, -0.187838, 13.683051], [0.721107, 2.218915, 13.018023], [2.172373, 4.634779, 12.289835], [0.721107, 7.057175, 11.613167], [2.172373, 0.765828, 10.952833], [0.721107, 3.188224, 10.276165], [2.172373, 5.604088, 9.547977], [0.721107, 8.010841, 8.882949], [2.172373, 1.743473, 8.253064], [0.721107, 4.174116, 7.50972], [2.172373, 6.545376, 6.781776], [0.721107, 0.302051, 6.183296], [3.623639, 5.164327, 16.982692], [5.074905, 0.85327, 18.207372], [3.623639, 3.188183, 18.85959], [5.074905, 5.669962, 19.395938], [3.623639, -0.659623, 20.12996], [5.074905, 1.745143, 20.911504], [3.623639, 4.210205, 21.51801], [5.074905, 6.636723, 22.15543], [3.623639, 1.18628, 0.41057], [5.074905, 3.612797, 1.04799], [3.623639, 6.07786, 1.654497], [5.074905, 8.482626, 2.43604], [3.623639, 2.153041, 3.170062], [5.074905, 4.634819, 3.706411], [3.623639, 6.969732, 4.358628], [5.074905, 2.658675, 5.583309], [5.074905, 7.520952, 16.382705], [3.623639, 1.277627, 15.784224], [5.074905, 3.648886, 15.05628], [3.623639, 6.07953, 14.312937], [5.074905, -0.187838, 13.683051], [3.623639, 2.218915, 13.018023], [5.074905, 4.634779, 12.289835], [3.623639, 7.057175, 11.613167], [5.074905, 0.765828, 10.952833], [3.623639, 3.188224, 10.276165], [5.074905, 5.604088, 9.547977], [3.623639, 8.010841, 8.882949], [5.074905, 1.743473, 8.253064], [3.623639, 4.174116, 7.50972], [5.074905, 6.545376, 6.781776], [3.623639, 0.302051, 6.183296], [6.526171, 5.164327, 16.982692], [7.977437, 0.85327, 18.207372], [6.526171, 3.188183, 18.85959], [7.977437, 5.669962, 19.395938], [6.526171, -0.659623, 20.12996], [7.977437, 1.745143, 20.911504], [6.526171, 4.210205, 21.51801], [7.977437, 6.636723, 22.15543], [6.526171, 1.18628, 0.41057], [7.977437, 3.612797, 1.04799], [6.526171, 6.07786, 1.654497], [7.977437, 8.482626, 2.43604], [6.526171, 2.153041, 3.170062], [7.977437, 4.634819, 3.706411], [6.526171, 6.969732, 4.358628], [7.977437, 2.658675, 5.583309], [7.977437, 7.520952, 16.382705], [6.526171, 1.277627, 15.784224], [7.977437, 3.648886, 15.05628], [6.526171, 6.07953, 14.312937], [7.977437, -0.187838, 13.683051], [6.526171, 2.218915, 13.018023], [7.977437, 4.634779, 12.289835], [6.526171, 7.057175, 11.613167], [7.977437, 0.765828, 10.952833], [6.526171, 3.188224, 10.276165], [7.977437, 5.604088, 9.547977], [6.526171, 8.010841, 8.882949], [7.977437, 1.743473, 8.253064], [6.526171, 4.174116, 7.50972], [7.977437, 6.545376, 6.781776], [6.526171, 0.302051, 6.183296]]}}, {"cell": "Σ9(221) tilt boundary with one Os", "site": "in place of one Ag, 0.0 Å from site 8, with like sites only 2.90 Å apart, 12 neighbours at 2.81–2.89 Å and the next at 4.04, +1.0 µB", "energy_from_the_grain_eV": 0.018, "dft_version": "0.2.0", "k_mesh": [4, 4, 2], "energy_eV": -733764.6186156388, "stress_GPa": [[1.0365, -0.0, -0.0], [-0.0, 0.0864, -0.0328], [-0.0, -0.0328, 0.1435]], "total_site_moment_bohr_magnetons": 1.07, "start_made_by": "relaxation in the learned potential PET-OMat", "start_angstrom": {"symbols": ["Ag", "Ag", "Ag", "Ag", "Ag", "Os", "Ag", "Ag", "Ag", "Ag", "Ag", "Ag", "Ag", "Ag", "Ag", "Ag", "Ag", "Ag", "Ag", "Ag", "Ag", "Ag", "Ag", "Ag", "Ag", "Ag", "Ag", "Ag", "Ag", "Ag", "Ag", "Ag", "Ag", "Ag", "Ag", "Ag", "Ag", "Ag", "Ag", "Ag", "Ag", "Ag", "Ag", "Ag", "Ag", "Ag", "Ag", "Ag", "Ag", "Ag", "Ag", "Ag", "Ag", "Ag", "Ag", "Ag", "Ag", "Ag", "Ag", "Ag", "Ag", "Ag", "Ag", "Ag", "Ag", "Ag", "Ag", "Ag", "Ag", "Ag", "Ag", "Ag", "Ag", "Ag", "Ag", "Ag", "Ag", "Ag", "Ag", "Ag", "Ag", "Ag", "Ag", "Ag", "Ag", "Ag", "Ag", "Ag", "Ag", "Ag", "Ag", "Ag", "Ag", "Ag", "Ag", "Ag"], "cell": [[8.707596, 0.0, 0.0], [0.0, 8.707596, 0.0], [0.0, -0.87076, 22.539511]], "positions": [[0.717286, 5.151209, 16.998978], [2.173317, 0.883797, 18.24387], [0.751461, 3.199638, 18.91665], [2.173317, 5.730405, 19.393238], [0.740915, -0.597474, 20.164708], [2.173317, 1.754391, 20.922452], [0.745974, 4.183181, 21.526872], [2.173317, 6.628206, 22.162353], [0.742899, 1.219964, 0.378355], [2.173317, 3.605048, 1.030392], [0.718136, 6.0806, 1.655158], [2.173317, 8.491887, 2.416628], [0.719263, 2.150877, 3.171594], [2.173317, 4.634237, 3.689873], [0.723034, 6.985282, 4.346352], [2.173317, 2.6635, 5.580909], [2.173317, 7.52403, 16.418004], [0.729331, 1.265035, 15.790808], [2.173317, 3.645277, 15.063809], [0.722734, 6.073916, 14.32927], [2.173317, -0.198102, 13.694917], [0.721619, 2.213078, 13.02513], [2.173317, 4.631722, 12.299215], [0.721623, 7.052275, 11.621265], [2.173317, 0.761091, 10.959867], [0.72205, 3.186084, 10.282739], [2.173317, 5.602993, 9.552169], [0.722228, 8.007626, 8.885545], [2.173317, 1.743168, 8.255338], [0.722474, 4.17307, 7.513203], [2.173317, 6.544042, 6.775158], [0.72264, 0.303748, 6.187418], [3.629349, 5.151209, 16.998978], [5.08273, 0.877623, 18.203202], [3.595173, 3.199638, 18.91665], [5.066539, 5.702666, 19.406293], [3.605719, -0.597474, 20.164708], [5.046374, 1.767137, 20.914561], [3.60066, 4.183181, 21.526872], [5.066597, 6.632298, 22.146397], [3.603736, 1.219964, 0.378355], [5.087131, 3.618587, 1.063542], [3.628498, 6.0806, 1.655158], [5.068852, 8.495558, 2.401735], [3.627371, 2.150877, 3.171594], [5.075187, 4.643561, 3.716499], [3.6236, 6.985282, 4.346352], [5.077742, 2.659698, 5.585806], [5.075294, 7.518371, 16.400297], [3.617303, 1.265035, 15.790808], [5.074131, 3.64028, 15.069692], [3.623901, 6.073916, 14.32927], [5.076541, -0.196562, 13.689559], [3.625015, 2.213078, 13.02513], [5.075897, 4.630879, 12.299609], [3.625012, 7.052275, 11.621265], [5.076418, 0.761529, 10.95739], [3.624585, 3.186084, 10.282739], [5.074843, 5.602097, 9.550992], [3.624406, 8.007626, 8.885545], [5.075705, 1.743198, 8.258469], [3.62416, 4.17307, 7.513203], [5.074471, 6.543788, 6.772577], [3.623994, 0.303748, 6.187418], [6.527115, 5.160513, 16.998175], [7.971501, 0.877623, 18.203202], [6.527115, 3.204923, 18.877405], [7.987691, 5.702666, 19.406293], [6.527115, -0.632618, 20.132004], [8.007857, 1.767137, 20.914561], [6.527115, 4.214623, 21.525477], [7.987633, 6.632298, 22.146397], [6.527115, 1.196796, 0.390681], [7.9671, 3.618587, 1.063542], [6.527115, 6.084251, 1.653222], [7.985378, 8.495558, 2.401735], [6.527115, 2.152292, 3.169783], [7.979043, 4.643561, 3.716499], [6.527115, 6.993291, 4.345942], [7.976488, 2.659698, 5.585806], [7.978936, 7.518371, 16.400297], [6.527115, 1.268418, 15.786282], [7.9801, 3.64028, 15.069692], [6.527115, 6.0743, 14.326755], [7.977689, -0.196562, 13.689559], [6.527115, 2.213899, 13.025901], [7.978333, 4.630879, 12.299609], [6.527115, 7.050727, 11.617449], [7.977812, 0.761529, 10.95739], [6.527115, 3.186968, 10.282088], [7.979388, 5.602097, 9.550992], [6.527115, 8.006197, 8.883956], [7.978525, 1.743198, 8.258469], [6.527115, 4.176313, 7.511733], [7.97976, 6.543788, 6.772577], [6.527115, 0.30396, 6.190417]]}, "relaxed_by_dft_angstrom": {"symbols": ["Ag", "Ag", "Ag", "Ag", "Ag", "Os", "Ag", "Ag", "Ag", "Ag", "Ag", "Ag", "Ag", "Ag", "Ag", "Ag", "Ag", "Ag", "Ag", "Ag", "Ag", "Ag", "Ag", "Ag", "Ag", "Ag", "Ag", "Ag", "Ag", "Ag", "Ag", "Ag", "Ag", "Ag", "Ag", "Ag", "Ag", "Ag", "Ag", "Ag", "Ag", "Ag", "Ag", "Ag", "Ag", "Ag", "Ag", "Ag", "Ag", "Ag", "Ag", "Ag", "Ag", "Ag", "Ag", "Ag", "Ag", "Ag", "Ag", "Ag", "Ag", "Ag", "Ag", "Ag", "Ag", "Ag", "Ag", "Ag", "Ag", "Ag", "Ag", "Ag", "Ag", "Ag", "Ag", "Ag", "Ag", "Ag", "Ag", "Ag", "Ag", "Ag", "Ag", "Ag", "Ag", "Ag", "Ag", "Ag", "Ag", "Ag", "Ag", "Ag", "Ag", "Ag", "Ag", "Ag"], "cell": [[8.707596, 0.0, 0.0], [0.0, 8.707596, 0.0], [0.0, -0.87076, 22.539511]], "positions": [[0.715798, 5.152453, 16.994513], [2.173317, 0.879519, 18.241374], [0.744308, 3.203471, 18.897233], [2.173317, 5.737855, 19.386575], [0.736866, -0.609314, 20.156868], [2.173317, 1.761567, 20.90665], [0.744048, 4.193695, 21.520614], [2.173317, 6.63046, 22.165], [0.741461, 1.217906, 0.378979], [2.173317, 3.608705, 1.033255], [0.720404, 6.076553, 1.655875], [2.173317, 8.499532, 2.424097], [0.719398, 2.148398, 3.168499], [2.173317, 4.632295, 3.702333], [0.724017, 6.980785, 4.34137], [2.173317, 2.659626, 5.58099], [2.173317, 7.521863, 16.43325], [0.727099, 1.269626, 15.79867], [2.173317, 3.641299, 15.072824], [0.722338, 6.079712, 14.332744], [2.173317, -0.194305, 13.702026], [0.722195, 2.216041, 13.023116], [2.173317, 4.633571, 12.304332], [0.72056, 7.053164, 11.622477], [2.173317, 0.76014, 10.9601], [0.723416, 3.187194, 10.277348], [2.173317, 5.601855, 9.552754], [0.721459, 8.004521, 8.878447], [2.173317, 1.736597, 8.251879], [0.723804, 4.177006, 7.503103], [2.173317, 6.539579, 6.767882], [0.722352, 0.300034, 6.17167], [3.630837, 5.152453, 16.994513], [5.081739, 0.876945, 18.212069], [3.602327, 3.203471, 18.897233], [5.066889, 5.709961, 19.403397], [3.609768, -0.609314, 20.156868], [5.049979, 1.768549, 20.91616], [3.602586, 4.193695, 21.520614], [5.067148, 6.637564, 22.153485], [3.605173, 1.217906, 0.378979], [5.08407, 3.619975, 1.068895], [3.626231, 6.076553, 1.655875], [5.067262, 8.499496, 2.410024], [3.627236, 2.148398, 3.168499], [5.077021, 4.643122, 3.727431], [3.622617, 6.980785, 4.34137], [5.077148, 2.656724, 5.584099], [5.077452, 7.517938, 16.419693], [3.619535, 1.269626, 15.79867], [5.075291, 3.634334, 15.078113], [3.624296, 6.079712, 14.332744], [5.07577, -0.193493, 13.697707], [3.624439, 2.216041, 13.023116], [5.076812, 4.629532, 12.306164], [3.626075, 7.053164, 11.622477], [5.075635, 0.761437, 10.954741], [3.623218, 3.187194, 10.277348], [5.074719, 5.59932, 9.553264], [3.625175, 8.004521, 8.878447], [5.074268, 1.739883, 8.253038], [3.62283, 4.177006, 7.503103], [5.074959, 6.536368, 6.764817], [3.624283, 0.300034, 6.17167], [6.527115, 5.155386, 17.00041], [7.972492, 0.876945, 18.212069], [6.527115, 3.205771, 18.878064], [7.987341, 5.709961, 19.403397], [6.527115, -0.636219, 20.13312], [8.004252, 1.768549, 20.91616], [6.527115, 4.217283, 21.524054], [7.987082, 6.637564, 22.153485], [6.527115, 1.200627, 0.388337], [7.970161, 3.619975, 1.068895], [6.527115, 6.086057, 1.658467], [7.986969, 8.499496, 2.410024], [6.527115, 2.142492, 3.173374], [7.977209, 4.643122, 3.727431], [6.527115, 6.99455, 4.343532], [7.977083, 2.656724, 5.584099], [7.976778, 7.517938, 16.419693], [6.527115, 1.269498, 15.79249], [7.978939, 3.634334, 15.078113], [6.527115, 6.07658, 14.332658], [7.97846, -0.193493, 13.697707], [6.527115, 2.214484, 13.022114], [7.977418, 4.629532, 12.306164], [6.527115, 7.052857, 11.620849], [7.978595, 0.761437, 10.954741], [6.527115, 3.187633, 10.273803], [7.979511, 5.59932, 9.553264], [6.527115, 8.001407, 8.878264], [7.979963, 1.739883, 8.253038], [6.527115, 4.179748, 7.50181], [7.979271, 6.536368, 6.764817], [6.527115, 0.302062, 6.180879]]}}, {"cell": "Σ9(221) tilt boundary with one Os", "site": "in place of one Ag, 0.0 Å from site 10, with like sites only 2.90 Å apart, 12 neighbours at 2.82–2.89 Å and the next at 4.09, +1.0 µB", "energy_from_the_grain_eV": 0.099, "dft_version": "0.2.0", "k_mesh": [4, 4, 2], "energy_eV": -733764.5361463377, "stress_GPa": [[1.0076, -0.0, -0.0], [-0.0, 0.0474, 0.0366], [-0.0, 0.0366, 0.1976]], "total_site_moment_bohr_magnetons": 1.09, "start_made_by": "relaxation in the learned potential PET-OMat", "start_angstrom": {"symbols": ["Ag", "Ag", "Ag", "Ag", "Ag", "Ag", "Ag", "Ag", "Ag", "Ag", "Ag", "Ag", "Ag", "Ag", "Ag", "Ag", "Ag", "Ag", "Ag", "Ag", "Ag", "Ag", "Ag", "Ag", "Ag", "Ag", "Ag", "Ag", "Ag", "Ag", "Ag", "Ag", "Ag", "Ag", "Ag", "Ag", "Ag", "Ag", "Ag", "Ag", "Ag", "Ag", "Ag", "Ag", "Ag", "Ag", "Ag", "Ag", "Ag", "Ag", "Ag", "Ag", "Ag", "Ag", "Ag", "Ag", "Ag", "Ag", "Ag", "Ag", "Ag", "Ag", "Ag", "Ag", "Ag", "Ag", "Ag", "Ag", "Ag", "Ag", "Ag", "Ag", "Ag", "Os", "Ag", "Ag", "Ag", "Ag", "Ag", "Ag", "Ag", "Ag", "Ag", "Ag", "Ag", "Ag", "Ag", "Ag", "Ag", "Ag", "Ag", "Ag", "Ag", "Ag", "Ag", "Ag"], "cell": [[8.707596, 0.0, 0.0], [0.0, 8.707596, 0.0], [0.0, -0.87076, 22.539511]], "positions": [[0.72262, 5.173732, 17.003135], [2.172417, 0.860099, 18.214743], [0.723512, 3.198195, 18.877839], [2.165521, 5.666046, 19.43516], [0.722037, -0.644256, 20.144169], [2.184442, 1.754271, 20.912345], [0.698344, 4.199335, 21.559035], [2.162296, 6.66038, 22.18108], [0.701922, 1.242222, 0.421821], [2.149072, 3.635087, 1.053839], [0.7023, 6.048625, 1.662416], [2.157836, 8.489536, 2.423191], [0.703098, 2.219439, 3.114017], [2.194128, 4.651144, 3.739008], [0.721363, 6.97842, 4.353148], [2.169499, 2.629363, 5.566867], [2.172489, 7.529293, 16.383976], [0.720483, 1.279185, 15.7904], [2.174082, 3.654577, 15.07183], [0.721735, 6.078642, 14.322906], [2.173835, -0.189667, 13.68228], [0.72265, 2.22017, 13.025116], [2.172806, 4.632543, 12.29262], [0.721397, 7.050866, 11.614442], [2.172808, 0.761835, 10.955661], [0.721112, 3.183687, 10.275124], [2.172293, 5.593312, 9.539096], [0.720709, 8.001161, 8.883629], [2.172164, 1.737596, 8.25541], [0.722206, 4.161366, 7.492014], [2.173641, 6.532199, 6.771919], [0.719482, 0.292205, 6.188352], [3.624583, 5.184913, 17.003273], [5.076749, 0.860099, 18.214743], [3.624583, 3.199284, 18.869081], [5.083645, 5.666046, 19.43516], [3.624583, -0.657974, 20.14354], [5.064725, 1.754271, 20.912345], [3.624583, 4.224631, 21.533432], [5.08687, 6.66038, 22.18108], [3.624583, 1.209913, 0.416834], [5.100094, 3.635087, 1.053839], [3.624583, 6.086459, 1.666536], [5.09133, 8.489536, 2.423191], [3.624583, 2.154418, 3.163914], [5.055038, 4.651144, 3.739008], [3.624583, 7.002057, 4.350643], [5.079668, 2.629363, 5.566867], [5.076677, 7.529293, 16.383976], [3.624583, 1.278788, 15.787471], [5.075084, 3.654577, 15.07183], [3.624583, 6.079145, 14.318265], [5.075331, -0.189667, 13.68228], [3.624583, 2.221331, 13.024145], [5.07636, 4.632543, 12.29262], [3.624583, 7.049953, 11.60917], [5.076358, 0.761835, 10.955661], [3.624583, 3.18511, 10.275951], [5.076873, 5.593312, 9.539096], [3.624583, 8.001396, 8.883396], [5.077002, 1.737596, 8.25541], [3.624583, 4.157715, 7.494745], [5.075525, 6.532199, 6.771919], [3.624583, 0.294186, 6.200382], [6.526546, 5.173732, 17.003135], [7.978381, 0.869921, 18.230537], [6.525654, 3.198195, 18.877839], [7.978381, 5.68351, 19.418215], [6.527129, -0.644256, 20.144169], [7.978381, 1.778067, 20.952644], [6.550822, 4.199335, 21.559035], [7.978381, 6.664853, 22.173511], [6.547244, 1.242222, 0.421821], [7.978381, 3.63062, 1.056152], [6.546867, 6.048625, 1.662416], [7.978381, 8.488568, 2.442481], [6.546068, 2.219439, 3.114017], [7.978381, 4.634668, 3.682805], [6.527803, 6.97842, 4.353148], [7.978381, 2.644947, 5.564067], [7.978381, 7.529471, 16.39672], [6.528683, 1.279185, 15.7904], [7.978381, 3.654015, 15.068354], [6.527432, 6.078642, 14.322906], [7.978381, -0.189528, 13.687647], [6.526517, 2.22017, 13.025116], [7.978381, 4.632675, 12.293909], [6.527769, 7.050866, 11.614442], [7.978381, 0.763158, 10.955304], [6.528054, 3.183687, 10.275124], [7.978381, 5.593347, 9.541613], [6.528457, 8.001161, 8.883629], [7.978381, 1.737985, 8.248352], [6.52696, 4.161366, 7.492014], [7.978381, 6.529359, 6.770522], [6.529684, 0.292205, 6.188352]]}, "relaxed_by_dft_angstrom": {"symbols": ["Ag", "Ag", "Ag", "Ag", "Ag", "Ag", "Ag", "Ag", "Ag", "Ag", "Ag", "Ag", "Ag", "Ag", "Ag", "Ag", "Ag", "Ag", "Ag", "Ag", "Ag", "Ag", "Ag", "Ag", "Ag", "Ag", "Ag", "Ag", "Ag", "Ag", "Ag", "Ag", "Ag", "Ag", "Ag", "Ag", "Ag", "Ag", "Ag", "Ag", "Ag", "Ag", "Ag", "Ag", "Ag", "Ag", "Ag", "Ag", "Ag", "Ag", "Ag", "Ag", "Ag", "Ag", "Ag", "Ag", "Ag", "Ag", "Ag", "Ag", "Ag", "Ag", "Ag", "Ag", "Ag", "Ag", "Ag", "Ag", "Ag", "Ag", "Ag", "Ag", "Ag", "Os", "Ag", "Ag", "Ag", "Ag", "Ag", "Ag", "Ag", "Ag", "Ag", "Ag", "Ag", "Ag", "Ag", "Ag", "Ag", "Ag", "Ag", "Ag", "Ag", "Ag", "Ag", "Ag"], "cell": [[8.707596, 0.0, 0.0], [0.0, 8.707596, 0.0], [0.0, -0.87076, 22.539511]], "positions": [[0.722164, 5.173286, 17.003453], [2.174268, 0.863962, 18.218561], [0.722944, 3.200985, 18.874393], [2.168179, 5.678892, 19.42815], [0.720864, -0.646397, 20.141169], [2.182732, 1.758051, 20.909643], [0.701246, 4.206119, 21.553477], [2.165365, 6.657595, 22.183338], [0.705171, 1.23434, 0.41828], [2.149643, 3.631756, 1.058452], [0.70381, 6.055091, 1.664472], [2.16286, 8.495913, 2.431394], [0.70485, 2.199456, 3.125952], [2.189498, 4.647909, 3.74311], [0.720764, 6.97585, 4.347501], [2.168791, 2.632144, 5.566392], [2.173455, 7.531117, 16.401862], [0.719741, 1.282514, 15.795538], [2.174617, 3.651097, 15.079014], [0.723612, 6.081429, 14.328855], [2.175046, -0.187342, 13.689846], [0.723856, 2.221323, 13.023941], [2.17407, 4.631301, 12.296616], [0.721193, 7.050938, 11.618544], [2.173119, 0.75962, 10.952898], [0.721831, 3.185218, 10.271557], [2.173504, 5.592033, 9.542538], [0.719199, 7.99767, 8.878527], [2.170653, 1.732641, 8.249512], [0.723194, 4.165963, 7.487364], [2.172892, 6.528096, 6.766507], [0.718388, 0.291877, 6.174989], [3.624583, 5.187281, 16.999232], [5.074898, 0.863962, 18.218561], [3.624583, 3.205017, 18.855762], [5.080987, 5.678892, 19.42815], [3.624583, -0.662432, 20.134585], [5.066434, 1.758051, 20.909643], [3.624583, 4.221891, 21.52948], [5.083801, 6.657595, 22.183338], [3.624583, 1.21035, 0.410253], [5.099523, 3.631756, 1.058452], [3.624583, 6.080615, 1.665626], [5.086306, 8.495913, 2.431394], [3.624583, 2.154049, 3.160544], [5.059668, 4.647909, 3.74311], [3.624583, 6.993911, 4.346793], [5.080375, 2.632144, 5.566392], [5.075711, 7.531117, 16.401862], [3.624583, 1.286716, 15.793065], [5.074549, 3.651097, 15.079014], [3.624583, 6.084336, 14.319056], [5.07412, -0.187342, 13.689846], [3.624583, 2.223252, 13.020138], [5.075097, 4.631301, 12.296616], [3.624583, 7.052062, 11.608575], [5.076047, 0.75962, 10.952898], [3.624583, 3.18309, 10.2669], [5.075662, 5.592033, 9.542538], [3.624583, 7.999058, 8.872348], [5.078513, 1.732641, 8.249512], [3.624583, 4.161508, 7.484718], [5.076274, 6.528096, 6.766507], [3.624583, 0.294054, 6.182739], [6.527002, 5.173286, 17.003453], [7.978381, 0.869687, 18.231864], [6.526222, 3.200985, 18.874393], [7.978381, 5.687388, 19.417959], [6.528302, -0.646397, 20.141169], [7.978381, 1.778838, 20.947134], [6.54792, 4.206119, 21.553477], [7.978381, 6.666336, 22.177157], [6.543995, 1.23434, 0.41828], [7.978381, 3.629163, 1.059642], [6.545356, 6.055091, 1.664472], [7.978381, 8.492454, 2.445252], [6.544317, 2.199456, 3.125952], [7.978381, 4.633175, 3.696457], [6.528402, 6.97585, 4.347501], [7.978381, 2.648724, 5.566329], [7.978381, 7.531005, 16.405091], [6.529425, 1.282514, 15.795538], [7.978381, 3.647837, 15.081577], [6.525554, 6.081429, 14.328855], [7.978381, -0.187558, 13.690355], [6.52531, 2.221323, 13.023941], [7.978381, 4.630494, 12.305286], [6.527973, 7.050938, 11.618544], [7.978381, 0.764543, 10.953868], [6.527335, 3.185218, 10.271557], [7.978381, 5.59062, 9.547691], [6.529968, 7.99767, 8.878527], [7.978381, 1.735404, 8.245967], [6.525972, 4.165963, 7.487364], [7.978381, 6.524416, 6.763654], [6.530778, 0.291877, 6.174989]]}}, {"cell": "Σ9(221) tilt boundary with one Os", "site": "in place of one Ag, 0.1 Å from site 4, with like sites only 2.90 Å apart, 11 neighbours at 2.82–2.88 Å and the next at 3.73, +0.9 µB", "energy_from_the_grain_eV": 0.169, "dft_version": "0.2.0", "k_mesh": [4, 4, 2], "energy_eV": -733764.462966079, "stress_GPa": [[1.0324, -0.0, -0.0], [-0.0, 0.0049, -0.1251], [-0.0, -0.1251, 0.2744]], "total_site_moment_bohr_magnetons": 0.96, "start_made_by": "relaxation in the learned potential PET-OMat", "start_angstrom": {"symbols": ["Ag", "Ag", "Ag", "Ag", "Ag", "Ag", "Ag", "Ag", "Ag", "Ag", "Ag", "Ag", "Ag", "Ag", "Ag", "Ag", "Ag", "Os", "Ag", "Ag", "Ag", "Ag", "Ag", "Ag", "Ag", "Ag", "Ag", "Ag", "Ag", "Ag", "Ag", "Ag", "Ag", "Ag", "Ag", "Ag", "Ag", "Ag", "Ag", "Ag", "Ag", "Ag", "Ag", "Ag", "Ag", "Ag", "Ag", "Ag", "Ag", "Ag", "Ag", "Ag", "Ag", "Ag", "Ag", "Ag", "Ag", "Ag", "Ag", "Ag", "Ag", "Ag", "Ag", "Ag", "Ag", "Ag", "Ag", "Ag", "Ag", "Ag", "Ag", "Ag", "Ag", "Ag", "Ag", "Ag", "Ag", "Ag", "Ag", "Ag", "Ag", "Ag", "Ag", "Ag", "Ag", "Ag", "Ag", "Ag", "Ag", "Ag", "Ag", "Ag", "Ag", "Ag", "Ag", "Ag"], "cell": [[8.707596, 0.0, 0.0], [0.0, 8.707596, 0.0], [0.0, -0.87076, 22.539511]], "positions": [[0.722051, 5.216259, 17.010606], [2.133723, 0.945403, 18.119294], [0.722051, 3.239788, 18.860676], [2.178055, 5.700005, 19.414309], [0.722051, -0.611513, 20.083333], [2.17491, 1.767848, 20.8921], [0.722051, 4.233124, 21.521523], [2.173124, 6.677666, 22.137649], [0.722051, 1.218342, 0.395631], [2.172626, 3.637143, 1.04643], [0.722051, 6.104489, 1.65057], [2.172241, 8.507006, 2.424137], [0.722051, 2.174208, 3.167312], [2.173311, 4.652325, 3.713499], [0.722051, 6.992922, 4.357479], [2.172425, 2.660727, 5.588039], [2.157315, 7.537484, 16.382418], [0.722051, 1.179084, 15.695337], [2.137599, 3.555952, 15.176226], [0.722051, 6.027476, 14.33188], [2.154324, -0.213957, 13.695491], [0.722051, 2.193321, 13.058941], [2.17397, 4.602701, 12.326866], [0.722051, 7.01727, 11.62284], [2.174952, 0.744883, 10.966119], [0.722051, 3.167866, 10.310341], [2.175667, 5.584381, 9.563485], [0.722051, 7.994523, 8.898445], [2.172942, 1.737543, 8.269859], [0.722051, 4.165874, 7.526395], [2.173895, 6.539279, 6.785868], [0.722051, 0.302408, 6.205545], [3.618263, 5.185998, 16.996507], [5.075849, 0.904986, 18.174856], [3.628057, 3.219345, 18.875312], [5.075849, 5.705346, 19.398436], [3.616843, -0.606224, 20.083545], [5.075849, 1.768129, 20.901647], [3.624898, 4.236872, 21.525922], [5.075849, 6.676669, 22.133941], [3.625245, 1.216996, 0.400961], [5.075849, 3.637101, 1.047531], [3.623367, 6.105928, 1.650603], [5.075849, 8.505733, 2.425283], [3.624121, 2.173737, 3.169129], [5.075849, 4.653629, 3.710106], [3.623656, 6.993976, 4.355656], [5.075849, 2.662748, 5.586424], [5.075849, 7.518851, 16.39529], [3.598826, 1.232625, 15.75362], [5.075849, 3.614661, 15.101671], [3.614942, 6.033271, 14.335864], [5.075849, -0.224769, 13.684819], [3.62702, 2.204482, 13.035518], [5.075849, 4.611783, 12.315366], [3.618591, 7.033769, 11.636371], [5.075849, 0.746164, 10.968446], [3.623594, 3.174175, 10.297342], [5.075849, 5.590525, 9.564119], [3.625889, 7.99636, 8.896867], [5.075849, 1.737882, 8.267768], [3.625314, 4.165948, 7.524085], [5.075849, 6.538082, 6.782039], [3.624621, 0.303968, 6.202006], [6.533435, 5.185998, 16.996507], [8.017975, 0.945403, 18.119294], [6.523641, 3.219345, 18.875312], [7.973643, 5.700005, 19.414309], [6.534855, -0.606224, 20.083545], [7.976788, 1.767848, 20.8921], [6.5268, 4.236872, 21.525922], [7.978573, 6.677666, 22.137649], [6.526453, 1.216996, 0.400961], [7.979072, 3.637143, 1.04643], [6.528331, 6.105928, 1.650603], [7.979457, 8.507006, 2.424137], [6.527577, 2.173737, 3.169129], [7.978387, 4.652325, 3.713499], [6.528042, 6.993976, 4.355656], [7.979273, 2.660727, 5.588039], [7.994383, 7.537484, 16.382418], [6.552872, 1.232625, 15.75362], [8.014099, 3.555952, 15.176226], [6.536756, 6.033271, 14.335864], [7.997374, -0.213957, 13.695491], [6.524678, 2.204482, 13.035518], [7.977728, 4.602701, 12.326866], [6.533107, 7.033769, 11.636371], [7.976745, 0.744883, 10.966119], [6.528104, 3.174175, 10.297342], [7.976031, 5.584381, 9.563485], [6.525808, 7.99636, 8.896867], [7.978756, 1.737543, 8.269859], [6.526383, 4.165948, 7.524085], [7.977803, 6.539279, 6.785868], [6.527076, 0.303968, 6.202006]]}, "relaxed_by_dft_angstrom": {"symbols": ["Ag", "Ag", "Ag", "Ag", "Ag", "Ag", "Ag", "Ag", "Ag", "Ag", "Ag", "Ag", "Ag", "Ag", "Ag", "Ag", "Ag", "Os", "Ag", "Ag", "Ag", "Ag", "Ag", "Ag", "Ag", "Ag", "Ag", "Ag", "Ag", "Ag", "Ag", "Ag", "Ag", "Ag", "Ag", "Ag", "Ag", "Ag", "Ag", "Ag", "Ag", "Ag", "Ag", "Ag", "Ag", "Ag", "Ag", "Ag", "Ag", "Ag", "Ag", "Ag", "Ag", "Ag", "Ag", "Ag", "Ag", "Ag", "Ag", "Ag", "Ag", "Ag", "Ag", "Ag", "Ag", "Ag", "Ag", "Ag", "Ag", "Ag", "Ag", "Ag", "Ag", "Ag", "Ag", "Ag", "Ag", "Ag", "Ag", "Ag", "Ag", "Ag", "Ag", "Ag", "Ag", "Ag", "Ag", "Ag", "Ag", "Ag", "Ag", "Ag", "Ag", "Ag", "Ag", "Ag"], "cell": [[8.707596, 0.0, 0.0], [0.0, 8.707596, 0.0], [0.0, -0.87076, 22.539511]], "positions": [[0.722051, 5.195607, 16.996552], [2.14039, 0.926002, 18.152531], [0.722051, 3.23762, 18.85778], [2.177045, 5.714797, 19.40081], [0.722051, -0.618339, 20.104371], [2.175909, 1.773006, 20.894971], [0.722051, 4.241775, 21.514004], [2.17569, 6.675965, 22.149196], [0.722051, 1.218476, 0.398697], [2.170757, 3.639883, 1.051143], [0.722051, 6.10397, 1.655202], [2.173281, 8.511014, 2.436103], [0.722051, 2.165417, 3.170953], [2.17225, 4.647708, 3.725754], [0.722051, 6.987893, 4.354151], [2.170803, 2.655576, 5.589669], [2.159688, 7.534897, 16.396396], [0.722051, 1.201236, 15.729169], [2.142161, 3.573516, 15.138082], [0.722051, 6.037689, 14.329279], [2.154995, -0.202371, 13.70424], [0.722051, 2.192684, 13.04328], [2.173875, 4.604701, 12.325244], [0.722051, 7.030134, 11.626451], [2.176074, 0.743323, 10.96346], [0.722051, 3.168673, 10.298984], [2.174393, 5.582811, 9.565672], [0.722051, 7.990023, 8.889235], [2.172279, 1.732342, 8.26441], [0.722051, 4.169991, 7.516966], [2.174568, 6.528971, 6.778005], [0.722051, 0.295636, 6.193471], [3.61806, 5.174727, 16.986734], [5.075849, 0.906147, 18.182875], [3.627277, 3.221891, 18.865292], [5.075849, 5.716019, 19.387358], [3.620411, -0.611787, 20.090888], [5.075849, 1.77312, 20.902908], [3.624165, 4.240992, 21.520119], [5.075849, 6.673256, 22.143665], [3.625424, 1.216117, 0.401091], [5.075849, 3.636991, 1.053007], [3.623353, 6.101078, 1.656459], [5.075849, 8.508909, 2.433451], [3.62357, 2.167317, 3.171912], [5.075849, 4.649597, 3.723592], [3.623751, 6.988244, 4.351773], [5.075849, 2.656667, 5.585994], [5.075849, 7.521401, 16.410699], [3.599056, 1.246347, 15.768544], [5.075849, 3.611446, 15.095969], [3.616437, 6.049415, 14.335797], [5.075849, -0.214039, 13.700857], [3.629486, 2.204848, 13.026493], [5.075849, 4.61623, 12.318133], [3.620309, 7.037239, 11.637794], [5.075849, 0.740248, 10.965664], [3.62609, 3.173125, 10.28957], [5.075849, 5.588318, 9.563085], [3.625556, 7.989888, 8.888148], [5.075849, 1.730396, 8.260778], [3.626448, 4.167353, 7.513396], [5.075849, 6.528409, 6.773741], [3.624642, 0.29936, 6.188539], [6.533638, 5.174727, 16.986734], [8.011308, 0.926002, 18.152531], [6.524421, 3.221891, 18.865292], [7.974653, 5.714797, 19.40081], [6.531287, -0.611787, 20.090888], [7.975789, 1.773006, 20.894971], [6.527533, 4.240992, 21.520119], [7.976008, 6.675965, 22.149196], [6.526274, 1.216117, 0.401091], [7.980941, 3.639883, 1.051143], [6.528344, 6.101078, 1.656459], [7.978417, 8.511014, 2.436103], [6.528128, 2.167317, 3.171912], [7.979448, 4.647708, 3.725754], [6.527946, 6.988244, 4.351773], [7.980894, 2.655576, 5.589669], [7.992009, 7.534897, 16.396396], [6.552642, 1.246347, 15.768544], [8.009537, 3.573516, 15.138082], [6.535261, 6.049415, 14.335797], [7.996703, -0.202371, 13.70424], [6.522212, 2.204848, 13.026493], [7.977822, 4.604701, 12.325244], [6.531389, 7.037239, 11.637794], [7.975624, 0.743323, 10.96346], [6.525608, 3.173125, 10.28957], [7.977305, 5.582811, 9.565672], [6.526142, 7.989888, 8.888148], [7.979419, 1.732342, 8.26441], [6.52525, 4.167353, 7.513396], [7.97713, 6.528971, 6.778005], [6.527056, 0.29936, 6.188539]]}}, {"cell": "clean Σ5(100) twist boundary", "dft_version": "0.2.0", "k_mesh": [4, 4, 2], "energy_eV": -760389.0121489483, "stress_GPa": [[1.06, -0.0286, 0.0035], [-0.0286, 1.1029, 0.0017], [0.0035, 0.0017, 0.3469]], "total_site_moment_bohr_magnetons": 0.0, "start_made_by": "relaxation in the learned potential PET-OMat", "start_angstrom": {"symbols": ["Ag", "Ag", "Ag", "Ag", "Ag", "Ag", "Ag", "Ag", "Ag", "Ag", "Ag", "Ag", "Ag", "Ag", "Ag", "Ag", "Ag", "Ag", "Ag", "Ag", "Ag", "Ag", "Ag", "Ag", "Ag", "Ag", "Ag", "Ag", "Ag", "Ag", "Ag", "Ag", "Ag", "Ag", "Ag", "Ag", "Ag", "Ag", "Ag", "Ag", "Ag", "Ag", "Ag", "Ag", "Ag", "Ag", "Ag", "Ag", "Ag", "Ag", "Ag", "Ag", "Ag", "Ag", "Ag", "Ag", "Ag", "Ag", "Ag", "Ag", "Ag", "Ag", "Ag", "Ag", "Ag", "Ag", "Ag", "Ag", "Ag", "Ag", "Ag", "Ag", "Ag", "Ag", "Ag", "Ag", "Ag", "Ag", "Ag", "Ag", "Ag", "Ag", "Ag", "Ag", "Ag", "Ag", "Ag", "Ag", "Ag", "Ag", "Ag", "Ag", "Ag", "Ag", "Ag", "Ag", "Ag", "Ag", "Ag", "Ag"], "cell": [[8.707596, -2.902532, 0.0], [2.902532, 8.707596, 0.0], [2.322026, 1.161013, 21.199068]], "positions": [[11.021211, 4.079211, 16.88076], [5.206446, 4.1582, 17.155065], [5.296016, 6.994522, 17.153913], [2.237293, 1.16633, 17.154943], [11.03289, 1.100667, 17.155405], [12.455213, 5.500447, 19.139728], [6.668747, 5.534104, 19.210138], [9.589259, 2.657854, 19.149111], [3.795747, 2.606174, 19.139265], [3.732892, 5.552141, 19.139755], [-0.008127, 0.016319, 0.010571], [8.709951, 0.014754, 0.010355], [8.705249, 2.922838, 0.026208], [5.210651, 4.075877, 21.194002], [2.883923, 5.822948, 0.010787], [1.460686, 1.498269, 2.080482], [10.183007, 1.446574, 2.080454], [10.120153, 4.392542, 2.080945], [4.32664, 4.340861, 2.071099], [7.247153, 1.464612, 2.010072], [2.894688, 2.919504, 4.33945], [2.883009, 5.898048, 4.064805], [11.678606, 5.832385, 4.065267], [8.619883, 0.004194, 4.066297], [8.709453, 2.840515, 4.065145], [4.288993, 7.327638, 14.664679], [9.570921, -0.274099, 14.938984], [9.044216, 3.734495, 14.664339], [11.366513, 2.102775, 14.664801], [4.868726, 3.152712, 14.665831], [9.279566, 1.719918, 12.680479], [2.859581, 2.92118, 12.670633], [11.018485, 4.080808, 12.609606], [4.670999, 5.236505, 12.680016], [12.765568, 6.440314, 12.679989], [11.311748, 2.048092, 10.610105], [4.931215, 3.218429, 10.609889], [4.352328, 7.274881, 10.625742], [9.563571, -0.276166, 10.594468], [8.984685, 3.780286, 10.610321], [4.636334, 5.278797, 8.539731], [1.150331, 0.558401, 8.540221], [9.2449, 1.762211, 8.540194], [2.897414, 2.917907, 8.610604], [11.056318, 4.077535, 8.549577], [9.626907, -0.328923, 6.555531], [9.047174, 3.846004, 6.554378], [2.549387, 4.89594, 6.555409], [4.871683, 3.26422, 6.555871], [4.344979, 7.272814, 6.281226], [5.216147, 1.176679, 16.88076], [11.01151, 7.060732, 17.155065], [8.198548, 1.189458, 17.153913], [8.042357, 4.068862, 17.154943], [8.130358, 6.905731, 17.155405], [6.650149, 2.597915, 19.139728], [9.571279, -0.27096, 19.210138], [6.686728, 8.462918, 19.149111], [9.600811, 5.508705, 19.139265], [6.635424, -0.252923, 19.139755], [5.796937, 2.918851, 0.010571], [5.807419, 5.819818, 0.010355], [2.900185, 0.020306, 0.026208], [11.015715, 6.978409, 21.194002], [5.786455, 0.017884, 0.010787], [7.26575, 4.400801, 2.080482], [7.280476, 7.251638, 2.080454], [4.315089, 1.49001, 2.080945], [7.229172, -1.464203, 2.071099], [4.344621, 7.269675, 2.010072], [8.699752, 5.822036, 4.33945], [5.785541, 0.092984, 4.064805], [5.873543, 2.929853, 4.065267], [5.717351, 5.809258, 4.066297], [2.904389, -0.062016, 4.065145], [7.191525, 1.522574, 14.664679], [6.668389, 5.530965, 14.938984], [3.239152, 0.831964, 14.664339], [8.463981, 7.907839, 14.664801], [10.673789, 6.055243, 14.665831], [6.377034, 7.524982, 12.680479], [8.664645, 5.823712, 12.670633], [5.213421, 1.178276, 12.609606], [7.573531, -0.568559, 12.680016], [6.960504, 3.537782, 12.679989], [5.506684, -0.85444, 10.610105], [10.736278, 6.120961, 10.609889], [7.25486, 1.469817, 10.625742], [6.661039, 5.528898, 10.594468], [3.179621, 0.877754, 10.610321], [7.538866, -0.526266, 8.539731], [6.955395, 3.460933, 8.540221], [6.342368, 7.567275, 8.540194], [8.702478, 5.820439, 8.610604], [5.251254, 1.175003, 8.549577], [6.724375, 5.476141, 6.555531], [3.24211, 0.943472, 6.554378], [5.451919, -0.909124, 6.555409], [10.676747, 6.166752, 6.555871], [7.247511, 1.46775, 6.281226]]}, "relaxed_by_dft_angstrom": {"symbols": ["Ag", "Ag", "Ag", "Ag", "Ag", "Ag", "Ag", "Ag", "Ag", "Ag", "Ag", "Ag", "Ag", "Ag", "Ag", "Ag", "Ag", "Ag", "Ag", "Ag", "Ag", "Ag", "Ag", "Ag", "Ag", "Ag", "Ag", "Ag", "Ag", "Ag", "Ag", "Ag", "Ag", "Ag", "Ag", "Ag", "Ag", "Ag", "Ag", "Ag", "Ag", "Ag", "Ag", "Ag", "Ag", "Ag", "Ag", "Ag", "Ag", "Ag", "Ag", "Ag", "Ag", "Ag", "Ag", "Ag", "Ag", "Ag", "Ag", "Ag", "Ag", "Ag", "Ag", "Ag", "Ag", "Ag", "Ag", "Ag", "Ag", "Ag", "Ag", "Ag", "Ag", "Ag", "Ag", "Ag", "Ag", "Ag", "Ag", "Ag", "Ag", "Ag", "Ag", "Ag", "Ag", "Ag", "Ag", "Ag", "Ag", "Ag", "Ag", "Ag", "Ag", "Ag", "Ag", "Ag", "Ag", "Ag", "Ag", "Ag"], "cell": [[8.707596, -2.902532, 0.0], [2.902532, 8.707596, 0.0], [2.322026, 1.161013, 21.199068]], "positions": [[11.021211, 4.079211, 16.88076], [5.206446, 4.1582, 17.155065], [5.296016, 6.994522, 17.153913], [2.237293, 1.16633, 17.154943], [11.03289, 1.100667, 17.155405], [12.455213, 5.500447, 19.139728], [6.668747, 5.534104, 19.210138], [9.58926, 2.657854, 19.149111], [3.795747, 2.606173, 19.139265], [3.732892, 5.552141, 19.139755], [-0.008127, 0.016319, 0.010571], [8.709951, 0.014754, 0.010355], [8.705249, 2.922838, 0.026208], [5.210651, 4.075877, 21.194002], [2.883923, 5.822948, 0.010787], [1.460686, 1.498269, 2.080482], [10.183007, 1.446574, 2.080455], [10.120153, 4.392542, 2.080945], [4.32664, 4.340861, 2.071099], [7.247153, 1.464611, 2.010072], [2.894688, 2.919504, 4.33945], [2.883009, 5.898048, 4.064805], [11.678607, 5.832385, 4.065267], [8.619883, 0.004194, 4.066297], [8.709453, 2.840515, 4.065145], [4.288993, 7.327638, 14.664679], [9.570921, -0.274099, 14.938984], [9.044217, 3.734495, 14.664339], [11.366513, 2.102775, 14.664801], [4.868726, 3.152711, 14.665831], [9.279566, 1.719918, 12.680479], [2.859581, 2.92118, 12.670633], [11.018485, 4.080808, 12.609606], [4.670999, 5.236505, 12.680016], [12.765568, 6.440314, 12.679989], [11.311748, 2.048092, 10.610105], [4.931215, 3.218429, 10.609889], [4.352328, 7.274881, 10.625742], [9.563571, -0.276166, 10.594468], [8.984685, 3.780286, 10.610321], [4.636334, 5.278797, 8.539731], [1.150331, 0.558401, 8.540221], [9.2449, 1.762211, 8.540194], [2.897414, 2.917907, 8.610604], [11.056318, 4.077535, 8.549577], [9.626907, -0.328923, 6.555531], [9.047174, 3.846004, 6.554379], [2.549387, 4.89594, 6.555409], [4.871683, 3.26422, 6.555871], [4.344979, 7.272814, 6.281226], [5.216147, 1.176679, 16.88076], [11.01151, 7.060732, 17.155065], [8.198548, 1.189458, 17.153913], [8.042357, 4.068862, 17.154943], [8.130358, 6.905731, 17.155405], [6.650149, 2.597915, 19.139728], [9.571279, -0.27096, 19.210138], [6.686728, 8.462918, 19.149111], [9.600811, 5.508705, 19.139265], [6.635424, -0.252923, 19.139755], [5.796937, 2.918851, 0.010571], [5.807419, 5.819818, 0.010355], [2.900185, 0.020306, 0.026208], [11.015715, 6.978409, 21.194002], [5.786455, 0.017884, 0.010787], [7.26575, 4.400801, 2.080482], [7.280475, 7.251638, 2.080455], [4.315089, 1.49001, 2.080945], [7.229172, -1.464203, 2.071099], [4.344621, 7.269675, 2.010072], [8.699752, 5.822036, 4.33945], [5.785541, 0.092984, 4.064805], [5.873543, 2.929853, 4.065267], [5.717351, 5.809258, 4.066297], [2.904389, -0.062017, 4.065145], [7.191525, 1.522574, 14.664679], [6.668389, 5.530965, 14.938984], [3.239153, 0.831963, 14.664339], [8.463981, 7.907839, 14.664801], [10.67379, 6.055243, 14.665831], [6.377034, 7.524982, 12.680479], [8.664645, 5.823712, 12.670633], [5.213421, 1.178276, 12.609606], [7.573531, -0.568559, 12.680016], [6.960504, 3.537782, 12.679989], [5.506684, -0.85444, 10.610105], [10.736279, 6.120961, 10.609889], [7.25486, 1.469817, 10.625742], [6.661039, 5.528898, 10.594468], [3.179621, 0.877754, 10.610321], [7.538866, -0.526267, 8.539731], [6.955395, 3.460933, 8.540221], [6.342368, 7.567275, 8.540194], [8.702478, 5.820439, 8.610604], [5.251254, 1.175003, 8.549577], [6.724375, 5.476141, 6.555531], [3.24211, 0.943472, 6.554379], [5.451919, -0.909124, 6.555409], [10.676747, 6.166752, 6.555871], [7.247511, 1.46775, 6.281226]]}}, {"cell": "Σ5(100) twist boundary with one Os", "site": "in place of one Ag, 0.0 Å from site 4, 12 neighbours at 2.83–2.88 Å and the next at 4.08, +0.6 µB", "energy_from_the_grain_eV": -0.062, "dft_version": "0.2.0", "k_mesh": [4, 4, 2], "energy_eV": -764179.7488305249, "stress_GPa": [[1.3392, -0.0197, -0.0231], [-0.0197, 1.401, -0.0102], [-0.0231, -0.0102, 0.4968]], "total_site_moment_bohr_magnetons": 0.56, "start_made_by": "relaxation in the learned potential PET-OMat", "start_angstrom": {"symbols": ["Ag", "Ag", "Ag", "Ag", "Ag", "Ag", "Ag", "Ag", "Ag", "Ag", "Ag", "Ag", "Ag", "Ag", "Ag", "Ag", "Ag", "Ag", "Ag", "Ag", "Ag", "Ag", "Ag", "Ag", "Ag", "Ag", "Ag", "Ag", "Ag", "Ag", "Ag", "Ag", "Ag", "Ag", "Ag", "Ag", "Ag", "Ag", "Ag", "Ag", "Ag", "Ag", "Ag", "Ag", "Ag", "Ag", "Ag", "Ag", "Ag", "Ag", "Ag", "Ag", "Ag", "Ag", "Ag", "Ag", "Ag", "Ag", "Ag", "Ag", "Ag", "Ag", "Ag", "Ag", "Ag", "Ag", "Ag", "Ag", "Ag", "Ag", "Ag", "Ag", "Ag", "Ag", "Ag", "Ag", "Ag", "Ag", "Ag", "Ag", "Ag", "Ag", "Ag", "Ag", "Ag", "Ag", "Ag", "Ag", "Ag", "Ag", "Ag", "Ag", "Ag", "Os", "Ag", "Ag", "Ag", "Ag", "Ag", "Ag"], "cell": [[8.707596, -2.902532, 0.0], [2.902532, 8.707596, 0.0], [2.322026, 1.161013, 21.199068]], "positions": [[11.025506, 4.086148, 16.88086], [5.211251, 4.169709, 17.150487], [5.300836, 7.008648, 17.15025], [2.243848, 1.181175, 17.155839], [11.036702, 1.115512, 17.156584], [12.462653, 5.513104, 19.145283], [6.671267, 5.546959, 19.214493], [9.592503, 2.668722, 19.155067], [3.800574, 2.619348, 19.142395], [3.738046, 5.56459, 19.143479], [-0.005238, 0.031021, 0.020385], [8.711712, 0.027138, 0.0211], [8.711771, 2.93546, 0.036403], [5.214217, 4.086766, 21.198702], [2.889165, 5.835991, 0.021512], [1.460902, 1.51244, 2.090812], [10.189839, 1.459967, 2.090502], [10.128717, 4.4076, 2.099517], [4.332482, 4.348517, 2.08169], [7.249133, 1.475659, 2.023524], [2.896368, 2.925246, 4.351217], [2.891698, 5.912047, 4.08099], [11.684219, 5.861384, 4.096046], [8.617365, 0.023219, 4.079496], [8.727864, 2.846878, 4.090776], [4.286549, 7.317141, 14.656326], [9.570928, -0.275947, 14.932463], [9.040562, 3.724421, 14.66575], [11.358749, 2.094873, 14.652985], [4.863619, 3.151265, 14.658838], [9.272452, 1.725218, 12.66001], [2.853284, 2.9145, 12.662047], [11.008501, 4.075971, 12.604275], [4.671052, 5.235574, 12.662629], [12.757105, 6.427137, 12.662854], [11.295336, 2.041367, 10.600775], [4.926416, 3.225937, 10.60334], [4.350144, 7.269862, 10.623379], [9.562017, -0.295459, 10.586353], [8.970638, 3.801781, 10.586193], [4.590409, 5.309938, 8.537192], [1.193837, 0.517004, 8.537267], [9.207392, 1.711272, 8.536246], [2.895142, 2.913549, 8.603048], [10.992827, 4.087594, 8.566432], [9.620932, -0.379321, 6.561297], [8.997362, 3.86161, 6.594569], [2.505729, 4.895094, 6.560871], [4.873924, 3.299749, 6.56547], [4.344889, 7.272624, 6.290331], [5.220071, 1.186121, 16.876558], [11.017408, 7.069861, 17.15692], [8.204354, 1.20432, 17.147117], [8.050138, 4.085412, 17.161168], [8.135366, 6.919508, 17.161451], [6.654604, 2.608924, 19.142437], [9.574201, -0.257612, 19.214001], [6.690586, 8.475693, 19.15421], [9.607605, 5.521022, 19.147675], [6.641771, -0.240156, 19.143805], [5.801263, 2.929756, 0.020554], [5.813013, 5.829712, 0.019435], [2.903093, 0.030103, 0.036229], [11.020803, 6.990891, 21.206454], [5.788113, 0.028412, 0.021123], [7.273034, 4.407808, 2.098071], [7.279767, 7.25904, 2.099011], [4.315254, 1.498445, 2.091907], [7.227778, -1.448949, 2.09096], [4.34672, 7.280359, 2.022783], [8.701538, 5.828894, 4.333464], [5.768463, 0.107066, 4.097361], [5.881104, 2.934659, 4.080205], [5.71671, 5.803727, 4.093035], [2.897139, -0.056958, 4.07659], [7.18912, 1.517286, 14.65448], [6.668309, 5.531969, 14.935419], [3.233972, 0.82788, 14.657464], [8.461936, 7.908489, 14.66267], [10.676078, 6.051225, 14.667875], [6.378934, 7.523943, 12.675324], [8.661598, 5.821307, 12.689244], [5.214228, 1.16794, 12.59564], [7.575208, -0.577186, 12.676253], [6.95566, 3.539566, 12.676932], [5.517878, -0.880239, 10.587932], [10.709092, 6.104159, 10.585373], [7.253666, 1.466743, 10.623947], [6.681541, 5.537006, 10.573608], [3.190955, 0.875159, 10.601662], [7.520559, -0.593685, 8.556524], [6.969255, 3.51751, 8.556658], [6.403891, 7.546443, 8.556257], [8.697735, 5.814391, 8.626641], [5.285881, 1.213723, 8.547835], [6.743574, 5.517886, 6.592861], [3.284606, 0.935896, 6.562668], [5.499961, -0.93506, 6.593864], [10.653841, 6.11057, 6.597498], [7.247517, 1.46701, 6.291985]]}, "relaxed_by_dft_angstrom": {"symbols": ["Ag", "Ag", "Ag", "Ag", "Ag", "Ag", "Ag", "Ag", "Ag", "Ag", "Ag", "Ag", "Ag", "Ag", "Ag", "Ag", "Ag", "Ag", "Ag", "Ag", "Ag", "Ag", "Ag", "Ag", "Ag", "Ag", "Ag", "Ag", "Ag", "Ag", "Ag", "Ag", "Ag", "Ag", "Ag", "Ag", "Ag", "Ag", "Ag", "Ag", "Ag", "Ag", "Ag", "Ag", "Ag", "Ag", "Ag", "Ag", "Ag", "Ag", "Ag", "Ag", "Ag", "Ag", "Ag", "Ag", "Ag", "Ag", "Ag", "Ag", "Ag", "Ag", "Ag", "Ag", "Ag", "Ag", "Ag", "Ag", "Ag", "Ag", "Ag", "Ag", "Ag", "Ag", "Ag", "Ag", "Ag", "Ag", "Ag", "Ag", "Ag", "Ag", "Ag", "Ag", "Ag", "Ag", "Ag", "Ag", "Ag", "Ag", "Ag", "Ag", "Ag", "Os", "Ag", "Ag", "Ag", "Ag", "Ag", "Ag"], "cell": [[8.707596, -2.902532, 0.0], [2.902532, 8.707596, 0.0], [2.322026, 1.161013, 21.199068]], "positions": [[11.026283, 4.086665, 16.87822], [5.209609, 4.167044, 17.149619], [5.297877, 7.009913, 17.148437], [2.245544, 1.176217, 17.155848], [11.036182, 1.117432, 17.155807], [12.461905, 5.513898, 19.150254], [6.670386, 5.545798, 19.214649], [9.592366, 2.666406, 19.15741], [3.796317, 2.618564, 19.137482], [3.739378, 5.565, 19.143484], [-0.005508, 0.030666, 0.018327], [8.713082, 0.026224, 0.019761], [8.711744, 2.93448, 0.034447], [5.211207, 4.086378, 21.196218], [2.890435, 5.836517, 0.020703], [1.461507, 1.509548, 2.084792], [10.1891, 1.460564, 2.086024], [10.130779, 4.405039, 2.096154], [4.333489, 4.34836, 2.073779], [7.249362, 1.475762, 2.018653], [2.898772, 2.92447, 4.353167], [2.892812, 5.906445, 4.079697], [11.682231, 5.85782, 4.091604], [8.621292, 0.021782, 4.076549], [8.726566, 2.849596, 4.088764], [4.288495, 7.318989, 14.659018], [9.571552, -0.275436, 14.943046], [9.037953, 3.728203, 14.671733], [11.356817, 2.093309, 14.657093], [4.863858, 3.15782, 14.663545], [9.273428, 1.725391, 12.666172], [2.853811, 2.913947, 12.664741], [11.008568, 4.079886, 12.606952], [4.666517, 5.238782, 12.665948], [12.756678, 6.427376, 12.668574], [11.292236, 2.045878, 10.604355], [4.930029, 3.230743, 10.605689], [4.350228, 7.271616, 10.620554], [9.557664, -0.299198, 10.591261], [8.968082, 3.801983, 10.59374], [4.595102, 5.303771, 8.537689], [1.18971, 0.524307, 8.537968], [9.213946, 1.714293, 8.538641], [2.894395, 2.913044, 8.606273], [10.997796, 4.091451, 8.569807], [9.616426, -0.370895, 6.557905], [9.008683, 3.857177, 6.585501], [2.515603, 4.901376, 6.562182], [4.882199, 3.290973, 6.565162], [4.347568, 7.271556, 6.289996], [5.219958, 1.187542, 16.872139], [11.017954, 7.065693, 17.163086], [8.203533, 1.205277, 17.145114], [8.054116, 4.08412, 17.16276], [8.137067, 6.922881, 17.16191], [6.652934, 2.610978, 19.140083], [9.573519, -0.258398, 19.218054], [6.690763, 8.472141, 19.15364], [9.604805, 5.520759, 19.151539], [6.644295, -0.238569, 19.143589], [5.79984, 2.927124, 0.018378], [5.813752, 5.829035, 0.01673], [2.900432, 0.030478, 0.027844], [11.019665, 6.990419, 21.210816], [5.78695, 0.029727, 0.019701], [7.271843, 4.403943, 2.094097], [7.276215, 7.260245, 2.092978], [4.315067, 1.496629, 2.085002], [7.228715, -1.447443, 2.086097], [4.347775, 7.280049, 2.017411], [8.70271, 5.827809, 4.325032], [5.771029, 0.102463, 4.093569], [5.877184, 2.93272, 4.077441], [5.720701, 5.803621, 4.087466], [2.899801, -0.054805, 4.075724], [7.192689, 1.518632, 14.657765], [6.668385, 5.533527, 14.945195], [3.23168, 0.834436, 14.66318], [8.459103, 7.910086, 14.668903], [10.675475, 6.05952, 14.67646], [6.378153, 7.525353, 12.680251], [8.661052, 5.820944, 12.698571], [5.213724, 1.170751, 12.598124], [7.571741, -0.574642, 12.679562], [6.954501, 3.538845, 12.680144], [5.517409, -0.881533, 10.593721], [10.706538, 6.105557, 10.592558], [7.253243, 1.467377, 10.621871], [6.681053, 5.538529, 10.582884], [3.194023, 0.868527, 10.602148], [7.518398, -0.58898, 8.556504], [6.973849, 3.514584, 8.556811], [6.399294, 7.540275, 8.555585], [8.697367, 5.8145, 8.619933], [5.280648, 1.21049, 8.549242], [6.741819, 5.507398, 6.579544], [3.278781, 0.928144, 6.562508], [5.492427, -0.934476, 6.584152], [10.658298, 6.11747, 6.586819], [7.247752, 1.46531, 6.291457]]}}, {"cell": "Σ5(100) twist boundary with one Os", "site": "in place of one Ag, 0.1 Å from site 1, with like sites only 2.71 Å apart, 10 neighbours at 2.66–2.91 Å and the next at 3.84, +1.0 µB", "energy_from_the_grain_eV": 0.16, "dft_version": "0.2.0", "k_mesh": [4, 4, 2], "energy_eV": -764179.5261752188, "stress_GPa": [[1.3117, -0.0529, -0.0842], [-0.0529, 1.3156, -0.0712], [-0.0842, -0.0712, 0.5111]], "total_site_moment_bohr_magnetons": 0.96, "start_made_by": "relaxation in the learned potential PET-OMat", "start_angstrom": {"symbols": ["Ag", "Ag", "Ag", "Os", "Ag", "Ag", "Ag", "Ag", "Ag", "Ag", "Ag", "Ag", "Ag", "Ag", "Ag", "Ag", "Ag", "Ag", "Ag", "Ag", "Ag", "Ag", "Ag", "Ag", "Ag", "Ag", "Ag", "Ag", "Ag", "Ag", "Ag", "Ag", "Ag", "Ag", "Ag", "Ag", "Ag", "Ag", "Ag", "Ag", "Ag", "Ag", "Ag", "Ag", "Ag", "Ag", "Ag", "Ag", "Ag", "Ag", "Ag", "Ag", "Ag", "Ag", "Ag", "Ag", "Ag", "Ag", "Ag", "Ag", "Ag", "Ag", "Ag", "Ag", "Ag", "Ag", "Ag", "Ag", "Ag", "Ag", "Ag", "Ag", "Ag", "Ag", "Ag", "Ag", "Ag", "Ag", "Ag", "Ag", "Ag", "Ag", "Ag", "Ag", "Ag", "Ag", "Ag", "Ag", "Ag", "Ag", "Ag", "Ag", "Ag", "Ag", "Ag", "Ag", "Ag", "Ag", "Ag", "Ag"], "cell": [[8.707596, -2.902532, 0.0], [2.902532, 8.707596, 0.0], [2.322026, 1.161013, 21.199068]], "positions": [[11.045459, 4.06047, 16.887616], [5.252643, 4.277575, 17.128853], [5.419753, 7.186344, 17.071403], [2.314756, 1.270023, 17.26134], [11.081335, 1.112731, 17.15166], [12.550329, 5.549403, 19.108106], [6.714309, 5.602012, 19.183731], [9.634363, 2.690107, 19.142418], [3.83935, 2.660247, 19.112165], [3.790955, 5.61927, 19.115517], [0.04577, 0.062353, 0.012053], [8.760802, 0.06247, 0.005852], [8.769231, 2.964974, 0.009894], [5.257091, 4.122779, 21.170295], [2.942579, 5.868715, 0.006925], [1.50821, 1.536272, 2.072197], [10.235118, 1.488553, 2.071034], [10.174225, 4.432628, 2.084732], [4.378206, 4.379022, 2.065163], [7.286394, 1.508737, 2.001069], [2.917097, 2.934981, 4.334203], [2.933182, 5.924649, 4.069445], [11.725839, 5.881383, 4.085629], [8.665106, 0.054261, 4.048659], [8.758454, 2.872766, 4.060362], [4.205658, 7.262778, 14.663323], [9.638836, -0.365463, 15.035625], [8.986972, 3.686412, 14.668625], [11.292197, 2.067397, 14.650447], [4.784732, 3.10891, 14.713009], [9.223747, 1.668897, 12.692885], [2.80802, 2.861316, 12.696811], [10.955824, 4.055519, 12.622725], [4.61896, 5.189537, 12.6953], [12.71219, 6.402625, 12.71303], [11.261014, 2.009744, 10.632092], [4.877375, 3.180024, 10.624255], [4.297856, 7.239649, 10.640262], [9.513662, -0.314778, 10.609636], [8.929635, 3.745267, 10.625244], [4.585033, 5.245849, 8.545888], [1.100139, 0.526589, 8.552925], [9.202103, 1.727368, 8.552457], [2.848964, 2.893343, 8.616979], [11.008681, 4.041799, 8.565456], [9.58227, -0.365223, 6.556457], [8.991801, 3.821536, 6.579275], [2.496979, 4.876091, 6.54212], [4.829884, 3.227351, 6.559108], [4.328389, 7.255109, 6.288365], [5.158137, 1.196975, 16.899836], [11.152669, 7.046838, 17.166635], [8.217416, 1.227467, 17.140685], [8.085698, 4.110303, 17.170271], [8.25986, 6.917536, 17.149506], [6.68558, 2.645694, 19.121969], [9.620315, -0.225364, 19.210522], [6.746956, 8.52683, 19.135522], [9.67041, 5.537129, 19.147196], [6.700344, -0.218619, 19.125595], [5.841032, 2.962875, -0.005351], [5.858517, 5.866731, -0.006253], [2.953465, 0.069684, 0.017756], [11.073947, 7.013052, 21.191295], [5.834856, 0.059595, -0.000908], [7.314603, 4.431831, 2.06938], [7.331228, 7.290575, 2.066705], [4.364491, 1.534952, 2.079734], [7.276751, -1.426114, 2.068565], [4.390538, 7.31229, 2.00745], [8.724685, 5.835069, 4.337616], [5.830385, 0.11985, 4.0654], [5.919993, 2.97629, 4.082936], [5.768752, 5.855754, 4.050627], [2.953706, -0.030688, 4.05702], [7.140072, 1.474737, 14.676377], [6.649924, 5.511144, 14.92992], [3.160641, 0.725797, 14.792597], [8.397328, 7.885459, 14.645313], [10.583039, 6.034263, 14.713976], [6.314212, 7.502755, 12.684725], [8.61023, 5.789485, 12.679434], [5.138271, 1.146833, 12.635239], [7.532953, -0.604829, 12.704551], [6.895955, 3.494641, 12.702911], [5.457433, -0.883341, 10.622967], [10.685569, 6.090665, 10.626591], [7.199991, 1.432256, 10.639952], [6.60741, 5.493466, 10.608166], [3.124109, 0.844189, 10.621299], [7.490247, -0.55784, 8.541441], [6.903653, 3.428544, 8.556588], [6.298055, 7.534773, 8.550037], [8.655039, 5.797089, 8.621992], [5.203795, 1.140695, 8.556282], [6.680317, 5.44048, 6.562461], [3.188807, 0.920108, 6.572258], [5.40137, -0.931136, 6.539337], [10.63536, 6.12403, 6.563457], [7.228508, 1.45084, 6.287279]]}, "relaxed_by_dft_angstrom": {"symbols": ["Ag", "Ag", "Ag", "Os", "Ag", "Ag", "Ag", "Ag", "Ag", "Ag", "Ag", "Ag", "Ag", "Ag", "Ag", "Ag", "Ag", "Ag", "Ag", "Ag", "Ag", "Ag", "Ag", "Ag", "Ag", "Ag", "Ag", "Ag", "Ag", "Ag", "Ag", "Ag", "Ag", "Ag", "Ag", "Ag", "Ag", "Ag", "Ag", "Ag", "Ag", "Ag", "Ag", "Ag", "Ag", "Ag", "Ag", "Ag", "Ag", "Ag", "Ag", "Ag", "Ag", "Ag", "Ag", "Ag", "Ag", "Ag", "Ag", "Ag", "Ag", "Ag", "Ag", "Ag", "Ag", "Ag", "Ag", "Ag", "Ag", "Ag", "Ag", "Ag", "Ag", "Ag", "Ag", "Ag", "Ag", "Ag", "Ag", "Ag", "Ag", "Ag", "Ag", "Ag", "Ag", "Ag", "Ag", "Ag", "Ag", "Ag", "Ag", "Ag", "Ag", "Ag", "Ag", "Ag", "Ag", "Ag", "Ag", "Ag"], "cell": [[8.707596, -2.902532, 0.0], [2.902532, 8.707596, 0.0], [2.322026, 1.161013, 21.199068]], "positions": [[11.038092, 4.062848, 16.882418], [5.253686, 4.258734, 17.132108], [5.390014, 7.155589, 17.092126], [2.310862, 1.258143, 17.221292], [11.081417, 1.114771, 17.151018], [12.541257, 5.552887, 19.119493], [6.711429, 5.604346, 19.191443], [9.63665, 2.686061, 19.148051], [3.835186, 2.655943, 19.119372], [3.789925, 5.614388, 19.119502], [0.046792, 0.060726, 0.025215], [8.762421, 0.058956, 0.011208], [8.767411, 2.964602, 0.015102], [5.256549, 4.123476, 21.17965], [2.939201, 5.870963, 0.010642], [1.512916, 1.533092, 2.079077], [10.232807, 1.488094, 2.073739], [10.172646, 4.433522, 2.091587], [4.37978, 4.380643, 2.069135], [7.285538, 1.509312, 2.005597], [2.916993, 2.936384, 4.342615], [2.932257, 5.918099, 4.071812], [11.722017, 5.880573, 4.085728], [8.669328, 0.05417, 4.051194], [8.758642, 2.876381, 4.065282], [4.216456, 7.27243, 14.667981], [9.6229, -0.350718, 15.014821], [8.981782, 3.687964, 14.669046], [11.293711, 2.06774, 14.650355], [4.79616, 3.120396, 14.705314], [9.224137, 1.668897, 12.691007], [2.809551, 2.863436, 12.69016], [10.96004, 4.052766, 12.620409], [4.617378, 5.197471, 12.691074], [12.711822, 6.400058, 12.707907], [11.258039, 2.008181, 10.62802], [4.875077, 3.184754, 10.620003], [4.299354, 7.239454, 10.633965], [9.512393, -0.317158, 10.60635], [8.92984, 3.741586, 10.625442], [4.586063, 5.244531, 8.544195], [1.099812, 0.525195, 8.548035], [9.201443, 1.723675, 8.55167], [2.848372, 2.893402, 8.614637], [11.005827, 4.040104, 8.569801], [9.580009, -0.364968, 6.55368], [8.992448, 3.816628, 6.580074], [2.500533, 4.878714, 6.543273], [4.835204, 3.224826, 6.558986], [4.330131, 7.253149, 6.281477], [5.177226, 1.204471, 16.894675], [11.137429, 7.059527, 17.160483], [8.219589, 1.237332, 17.141831], [8.089511, 4.116642, 17.1712], [8.244074, 6.931904, 17.154041], [6.683903, 2.646605, 19.126208], [9.624542, -0.233495, 19.215424], [6.741644, 8.529137, 19.139506], [9.670492, 5.54129, 19.146816], [6.700178, -0.215495, 19.126739], [5.840263, 2.963146, -1.3e-05], [5.858715, 5.866618, -0.001064], [2.954334, 0.067915, 0.021872], [11.071876, 7.01416, 21.197055], [5.835335, 0.060738, 0.00258], [7.313897, 4.429067, 2.073881], [7.32968, 7.290226, 2.069933], [4.365073, 1.536427, 2.086947], [7.27828, -1.423427, 2.070691], [4.390924, 7.310711, 2.01167], [8.721765, 5.833354, 4.347692], [5.831103, 0.113337, 4.066644], [5.917501, 2.975375, 4.085886], [5.772956, 5.853176, 4.053834], [2.9572, -0.030802, 4.062015], [7.146405, 1.467272, 14.67516], [6.648436, 5.516611, 14.935084], [3.175687, 0.744331, 14.755897], [8.399434, 7.879203, 14.645222], [10.590615, 6.033803, 14.709712], [6.316928, 7.501588, 12.680128], [8.613999, 5.788218, 12.675707], [5.143033, 1.148807, 12.625598], [7.531187, -0.60429, 12.69728], [6.894316, 3.494713, 12.699264], [5.459119, -0.883122, 10.618208], [10.68682, 6.088474, 10.62649], [7.199523, 1.435039, 10.633296], [6.610572, 5.494092, 10.607135], [3.1235, 0.84288, 10.613487], [7.489521, -0.56075, 8.539813], [6.905199, 3.431555, 8.556099], [6.299877, 7.531402, 8.546557], [8.656295, 5.79642, 8.625407], [5.202465, 1.142655, 8.55625], [6.679608, 5.442207, 6.560698], [3.189864, 0.916887, 6.569662], [5.405785, -0.928156, 6.540024], [10.63999, 6.118543, 6.563432], [7.230133, 1.450471, 6.283236]]}}, {"cell": "Σ5(100) twist boundary with one Os", "site": "in place of one Ag, 0.0 Å from site 2, 12 neighbours at 2.93–3.01 Å and the next at 4.09, +1.5 µB", "energy_from_the_grain_eV": 0.248, "dft_version": "0.2.0", "k_mesh": [4, 4, 2], "energy_eV": -764179.4376441394, "stress_GPa": [[1.312, -0.0237, -0.005], [-0.0237, 1.3506, -0.0031], [-0.005, -0.0031, 0.5312]], "total_site_moment_bohr_magnetons": 1.51, "start_made_by": "relaxation in the learned potential PET-OMat", "start_angstrom": {"symbols": ["Ag", "Ag", "Ag", "Ag", "Ag", "Ag", "Ag", "Ag", "Ag", "Ag", "Ag", "Ag", "Ag", "Ag", "Ag", "Ag", "Ag", "Ag", "Ag", "Ag", "Ag", "Ag", "Ag", "Ag", "Ag", "Ag", "Ag", "Ag", "Ag", "Ag", "Ag", "Ag", "Ag", "Ag", "Ag", "Ag", "Ag", "Ag", "Ag", "Ag", "Ag", "Ag", "Ag", "Ag", "Ag", "Ag", "Ag", "Ag", "Ag", "Ag", "Os", "Ag", "Ag", "Ag", "Ag", "Ag", "Ag", "Ag", "Ag", "Ag", "Ag", "Ag", "Ag", "Ag", "Ag", "Ag", "Ag", "Ag", "Ag", "Ag", "Ag", "Ag", "Ag", "Ag", "Ag", "Ag", "Ag", "Ag", "Ag", "Ag", "Ag", "Ag", "Ag", "Ag", "Ag", "Ag", "Ag", "Ag", "Ag", "Ag", "Ag", "Ag", "Ag", "Ag", "Ag", "Ag", "Ag", "Ag", "Ag", "Ag"], "cell": [[8.707596, -2.902532, 0.0], [2.902532, 8.707596, 0.0], [2.322026, 1.161013, 21.199068]], "positions": [[11.022085, 4.085782, 16.882507], [5.224124, 4.09346, 17.162088], [5.280425, 6.961394, 17.156004], [2.313291, 1.19143, 17.164641], [10.99126, 1.126724, 17.160204], [12.46518, 5.510715, 19.129277], [6.669416, 5.543979, 19.202905], [9.58461, 2.667205, 19.139387], [3.817099, 2.601121, 19.107468], [3.735371, 5.555356, 19.128556], [-0.002811, 0.02427, 1.6e-05], [8.719415, 0.017001, -0.010283], [8.707902, 2.932959, 0.015186], [5.21165, 4.082801, 21.184276], [2.894532, 5.840109, -0.010563], [1.461169, 1.507867, 2.073016], [10.184901, 1.458125, 2.069508], [10.121869, 4.401089, 2.070866], [4.328471, 4.350243, 2.061474], [7.24984, 1.473559, 2.000088], [2.895718, 2.923811, 4.338541], [2.882839, 5.903585, 4.063837], [11.67725, 5.841068, 4.063991], [8.624588, 0.01407, 4.061364], [8.708092, 2.851321, 4.060365], [4.287522, 7.306893, 14.665632], [9.569814, -0.272858, 14.956235], [9.042009, 3.746532, 14.670947], [11.347753, 2.101853, 14.666066], [4.814812, 3.103968, 14.724754], [9.259189, 1.721668, 12.705442], [2.851226, 2.912482, 12.692791], [11.016033, 4.078912, 12.614178], [4.668092, 5.216018, 12.705313], [12.782885, 6.435227, 12.706319], [11.308306, 2.043835, 10.62492], [4.927732, 3.216075, 10.626514], [4.35448, 7.269821, 10.640987], [9.562784, -0.277867, 10.612206], [8.981351, 3.781435, 10.625303], [4.637347, 5.274215, 8.551177], [1.151695, 0.55633, 8.552437], [9.244408, 1.759542, 8.550939], [2.896015, 2.915315, 8.619652], [11.056006, 4.073835, 8.560237], [9.62486, -0.33251, 6.558119], [9.046041, 3.843568, 6.558728], [2.550107, 4.894196, 6.558625], [4.872413, 3.259267, 6.561789], [4.345005, 7.271235, 6.285321], [5.219974, 1.181274, 16.931083], [11.057633, 7.051833, 17.157152], [8.128784, 1.186414, 17.161439], [8.062378, 4.123301, 17.162059], [8.117795, 6.986265, 17.166378], [6.635895, 2.588102, 19.106771], [9.573269, -0.261742, 19.202512], [6.706159, 8.491573, 19.115026], [9.6043, 5.525932, 19.130486], [6.621825, -0.22793, 19.106082], [5.790546, 2.920502, -0.010409], [5.810635, 5.831981, -0.001311], [2.902463, 0.029128, 0.033245], [11.011779, 6.995922, 21.175864], [5.787214, 0.028767, 0.000313], [7.265139, 4.408456, 2.069139], [7.283307, 7.26117, 2.073078], [4.317903, 1.499761, 2.074604], [7.232311, -1.454096, 2.062179], [4.344279, 7.276229, 2.004547], [8.699654, 5.829981, 4.334294], [5.787392, 0.100664, 4.065406], [5.872136, 2.938719, 4.061891], [5.719579, 5.818041, 4.063055], [2.903689, -0.053328, 4.063611], [7.139151, 1.568893, 14.720619], [6.669345, 5.532986, 14.957356], [3.28492, 0.777626, 14.722594], [8.511304, 7.952572, 14.719759], [10.68948, 6.053093, 14.670835], [6.384174, 7.517248, 12.701975], [8.667005, 5.839227, 12.698522], [5.211298, 1.177592, 12.618684], [7.579594, -0.562357, 12.702998], [6.952065, 3.542772, 12.703663], [5.510513, -0.856103, 10.628171], [10.737985, 6.121011, 10.625644], [7.254342, 1.471365, 10.642542], [6.661978, 5.527418, 10.61237], [3.179646, 0.873507, 10.627036], [7.54057, -0.528738, 8.550498], [6.955248, 3.460724, 8.550297], [6.345051, 7.563387, 8.550351], [8.702194, 5.819982, 8.62073], [5.2523, 1.17202, 8.560333], [6.72369, 5.473871, 6.55718], [3.241125, 0.939806, 6.561699], [5.45543, -0.910195, 6.559996], [10.677979, 6.160978, 6.562818], [7.249474, 1.46836, 6.283021]]}, "relaxed_by_dft_angstrom": {"symbols": ["Ag", "Ag", "Ag", "Ag", "Ag", "Ag", "Ag", "Ag", "Ag", "Ag", "Ag", "Ag", "Ag", "Ag", "Ag", "Ag", "Ag", "Ag", "Ag", "Ag", "Ag", "Ag", "Ag", "Ag", "Ag", "Ag", "Ag", "Ag", "Ag", "Ag", "Ag", "Ag", "Ag", "Ag", "Ag", "Ag", "Ag", "Ag", "Ag", "Ag", "Ag", "Ag", "Ag", "Ag", "Ag", "Ag", "Ag", "Ag", "Ag", "Ag", "Os", "Ag", "Ag", "Ag", "Ag", "Ag", "Ag", "Ag", "Ag", "Ag", "Ag", "Ag", "Ag", "Ag", "Ag", "Ag", "Ag", "Ag", "Ag", "Ag", "Ag", "Ag", "Ag", "Ag", "Ag", "Ag", "Ag", "Ag", "Ag", "Ag", "Ag", "Ag", "Ag", "Ag", "Ag", "Ag", "Ag", "Ag", "Ag", "Ag", "Ag", "Ag", "Ag", "Ag", "Ag", "Ag", "Ag", "Ag", "Ag", "Ag"], "cell": [[8.707596, -2.902532, 0.0], [2.902532, 8.707596, 0.0], [2.322026, 1.161013, 21.199068]], "positions": [[11.022515, 4.086443, 16.880117], [5.210839, 4.1107, 17.157353], [5.281513, 6.969503, 17.159218], [2.298035, 1.179023, 17.158857], [10.996395, 1.127377, 17.164037], [12.465733, 5.512175, 19.13878], [6.669105, 5.543623, 19.206748], [9.581938, 2.666943, 19.151307], [3.810118, 2.597336, 19.116242], [3.736093, 5.55227, 19.137763], [-0.003241, 0.023505, 0.007758], [8.717049, 0.014888, 0.000389], [8.709266, 2.932008, 0.023643], [5.209558, 4.082572, 21.194896], [2.892442, 5.83833, 0.000583], [1.46296, 1.504961, 2.081441], [10.182154, 1.457004, 2.077746], [10.122857, 4.400932, 2.08116], [4.327836, 4.350445, 2.066478], [7.249378, 1.474003, 2.005256], [2.897511, 2.924092, 4.347194], [2.883347, 5.898495, 4.068135], [11.675277, 5.840888, 4.069553], [8.627243, 0.01311, 4.063168], [8.71104, 2.851953, 4.066665], [4.290003, 7.325666, 14.673235], [9.570819, -0.272602, 14.955185], [9.037849, 3.736022, 14.673792], [11.362393, 2.099852, 14.671646], [4.851704, 3.127397, 14.699623], [9.267357, 1.718166, 12.701456], [2.857515, 2.916895, 12.68528], [11.018039, 4.081027, 12.614297], [4.670184, 5.227269, 12.699952], [12.773141, 6.439576, 12.701326], [11.310643, 2.045618, 10.6214], [4.92677, 3.219709, 10.61866], [4.352936, 7.273877, 10.633499], [9.562574, -0.279432, 10.610262], [8.983983, 3.77766, 10.621292], [4.635823, 5.274832, 8.547768], [1.151246, 0.559137, 8.547717], [9.248029, 1.757251, 8.54847], [2.892855, 2.914062, 8.620333], [11.054877, 4.075078, 8.560258], [9.623151, -0.331249, 6.552539], [9.047454, 3.839554, 6.557827], [2.553194, 4.896785, 6.55927], [4.875184, 3.258547, 6.561836], [4.346523, 7.27117, 6.278482], [5.221605, 1.186275, 16.874423], [11.050132, 7.054387, 17.158406], [8.144063, 1.200319, 17.157255], [8.062443, 4.116767, 17.164357], [8.128043, 6.973285, 17.161819], [6.632065, 2.596727, 19.11777], [9.572021, -0.262652, 19.206805], [6.708389, 8.485493, 19.127981], [9.603859, 5.528545, 19.137966], [6.627871, -0.224954, 19.115836], [5.791209, 2.923727, 0.000816], [5.812182, 5.830148, 0.007875], [2.904163, 0.028469, 0.038619], [11.012358, 6.995038, 21.189437], [5.784547, 0.029363, 0.008495], [7.26859, 4.404321, 2.079014], [7.281368, 7.257448, 2.085142], [4.321584, 1.498158, 2.083593], [7.232015, -1.453869, 2.067723], [4.344343, 7.276556, 2.010799], [8.703051, 5.826824, 4.345354], [5.790225, 0.094018, 4.070412], [5.870237, 2.937711, 4.066934], [5.721549, 5.812101, 4.067456], [2.906305, -0.051699, 4.067373], [7.161552, 1.534361, 14.696355], [6.667498, 5.533585, 14.956229], [3.264522, 0.817922, 14.696297], [8.474348, 7.934607, 14.695656], [10.671244, 6.059985, 14.675935], [6.379309, 7.521742, 12.697101], [8.663105, 5.831928, 12.688118], [5.212557, 1.17778, 12.605197], [7.572804, -0.56558, 12.695728], [6.955159, 3.536942, 12.697301], [5.508761, -0.857933, 10.618031], [10.735642, 6.121482, 10.6186], [7.256252, 1.471753, 10.63223], [6.659637, 5.525311, 10.608495], [3.177533, 0.869826, 10.620712], [7.540991, -0.52917, 8.545504], [6.957165, 3.461879, 8.545882], [6.344276, 7.559232, 8.545708], [8.700318, 5.816574, 8.618858], [5.249186, 1.173917, 8.561757], [6.721246, 5.474277, 6.554017], [3.241553, 0.935185, 6.561139], [5.458168, -0.907947, 6.560216], [10.680489, 6.159489, 6.561577], [7.249334, 1.467894, 6.279338]]}}], "run_times": ["r²SCAN equation of state in the DFT code (1 atoms): 14 s on 16 vCPUs (Intel Xeon).", "vibrations with the learned potential PET-OMat (108 atoms): 63 s on 16 vCPUs (Intel Xeon).", "search for sites, and vibrations, with the learned potential PET-OMat, 4 runs (88 to 108 atoms): 71 to 200 s each on 16 vCPUs (AMD EPYC, Intel Xeon).", "r²SCAN relaxation, 4 runs (88 to 108 atoms): 119 to 204 s each on 16 vCPUs (AMD EPYC, Intel Xeon).", "r²SCAN relaxation, 11 runs (88 to 108 atoms): 331 to 4,139 s each on 60 vCPUs (AMD EPYC, Intel Xeon).", "search for the boundary's structure with the learned potential PET-OMat, 3 runs (88 to 100 atoms): 48 to 56 s each on 16 vCPUs (Intel Xeon)."]}